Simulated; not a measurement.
{"material": "Zr in Mo at 500 K", "family": "solutes at the grain boundaries of liners, plugs and other chip metals", "design": {"metal": "Mo", "solute": "Zr", "kelvin": 500}, "subject": "A solute's segregation to high-angle grain boundaries of a metal", "method": "The DFT code: r²SCAN with PAW at 420 eV and Gaussian smearing of 0.2 eV, extrapolated to none, with spin where the host is Co, and a starting spin on solutes that may keep one. One solute lies in a crystal of 96 to 128 atoms, or at one of three high-angle boundaries in a periodic bicrystal of 80 to 112. The learned potential PET-OMat (or PET-MAD, for Ti, and for O and F in Co, Mo and W) picks up to four sites at each, and DFT relaxes them. The boundaries' widths, the harmonic vibrations and the thermal expansion come from such a potential. White and Coghlan's isotherm combines the sites. Each energy is corrected, from DFT's stress, for the strain that the cell would release if the grain could swell or the boundary widen. The boundary's stiffness is the potential's.", "check_against_measurements": {"summary": "No usable free energy of one solute was found measured in any of these metals, so the checks are on others. On fourteen pairs in Cu, Ni, Al, Pt and Nb, the change between two solutes was 0.28 eV off, against 0.46 for predicting no change, and on ten in Fe it was 0.55 against 0.35, mostly since P and S were 1.1 and 0.7 eV too strong, with nearly every large change in the right direction. The measured values were about 0.6 of ours, so the error grows with the strength. Four pairs in hcp metals were checked, which is too few for a verdict. Ca and Y in Mg (−0.37 and −0.25 eV) were near the −0.32 and −0.27 that we derived from single boundaries' profiles (Mouhib 2024, whose own value from the peak is about −0.16, and Robson 2016). Co and Cr in Zr were too strong by 1.2 and 0.5 eV, against tracer diffusion's −0.07 and 0 (Corvalán Moya 2007), and the cause is unchecked. In an as-grown Ru film, which needn't be at equilibrium, one impurity that segregates in our calculation wasn't enriched at the boundaries (Wang and co-workers). Nothing checks the deepest site or the added volume, and the clean boundaries' energies, which the reports print, failed a check against hot metals, by threefold in W and Mo.", "properties": {"free energy of segregation to the boundaries": {"bar": "unchecked", "least_change_taken_as_resolved": "0.7 eV"}}, "failed": {"a clean boundary's energy": "an error in a change of 0.60 in the logarithm, against a bar of 0.30 and 0.50 for predicting no change"}}, "limits": "Three ordered boundaries stand for a polycrystal's. The sites fill independently, so solutes neither attract nor repel one another, beyond their own images 5 to 10 Å away. Whether the solute would dissolve or precipitate isn't tested. A site is set aside if the boundary rebuilds around it and stays so without the solute. In the small cell one grain can slide about 1 Å towards a solute. Such sites are kept, and their number is rough. A solute with no preference comes out near −0.05 eV, since the sites that are counted can make several monolayers. The boundaries in Ti, hcp Co and Au include twins or other boundaries of low energy, since some that are more general rebuild in the potential. r²SCAN in the DFT code gives hcp Co a fault of −75 mJ/m², against a measured 27 (Korner 1983), and magnetises Pd, which is held nonmagnetic here. The causes are unchecked. A solute with spin starts from one state in each cell, and no lower one is sought. In test cells of non-magnetic metals, of which only Cu's had a grain boundary, other starts lowered none by more than 0.13 eV, except Co in Au (0.7 eV). At the twist boundaries of Ti and hcp Co, the k-mesh lacks some of the cell's symmetry along its long axis, which the DFT code may warn of. The effect wasn't measured.", "values": [{"property": "volume that one dissolved atom adds", "value": 4.758, "unit": "Å³"}, {"property": "free energy of segregation to the boundaries", "value": -0.668, "unit": "eV"}, {"property": "segregation energy at the deepest site that was calculated", "value": -1.048, "unit": "eV"}], "free_energy_of_segregation_eV_by_kelvin": {"400": -0.655, "500": -0.668, "600": -0.681, "700": -0.693, "800": -0.703, "900": -0.71}, "report": "Mo is bcc here, with a = 3.151 Å and a bulk modulus of 271 GPa.\nIn the grain, Zr (in place of one Mo, 14 neighbours at 2.78–3.17 Å and the next at 4.47) changes the volume by +4.76 Å³, or +30% of one Mo atom's. The learned potential PET-OMat relaxed that cell, and r²SCAN's forces on it were too small to ask for a further step.\nThe energy to move one Zr from the grain to each site, without vibrations, so that a negative one attracts it. The learned potential PET-OMat picked and first relaxed these sites, and r²SCAN in the DFT code relaxed them further wherever its forces asked for that. A site's number names a place in that clean boundary, and is the same for every solute in this metal. Its count can take in other sites that are nearly alike.\n  Σ3(111) tilt, clean 2.05 J/m² at 0 K:\n    -0.61 eV, counted as 5.8 sites/nm² (in place of one Mo, 0.0 Å from site 3, 14 neighbours at 2.85–3.32 Å and the next at 4.45)\n    -0.60 eV, counted as 11.6 sites/nm² (in place of one Mo, 0.4 Å from site 2, 10 neighbours at 2.74–3.15 Å and the next at 3.38)\n    +0.01 eV, counted as 11.6 sites/nm² (in place of one Mo, 0.1 Å from site 4, 14 neighbours at 2.79–3.19 Å and the next at 4.45)\n  Σ5(310) tilt, clean 1.83 J/m² at 0 K:\n    -0.45 eV, counted as 6.4 sites/nm² (in place of one Mo, 0.1 Å from site 1, 14 neighbours at 2.70–3.34 Å and the next at 4.11)\n    -0.10 eV, counted as 12.7 sites/nm² (in place of one Mo, 0.2 Å from site 2, with like sites only 2.54 Å apart, 13 neighbours at 2.58–3.26 Å and the next at 3.74)\n    +0.05 eV, counted as 12.7 sites/nm² (in place of one Mo, 0.1 Å from site 3, 13 neighbours at 2.70–3.24 Å and the next at 3.83)\n  Σ5(210) tilt, clean 2.24 J/m² at 0 K:\n    -1.05 eV, counted as 4.5 sites/nm² (in place of one Mo, 0.2 Å from site 2, 16 neighbours at 2.88–3.57 Å and the next at 4.54)\n    -0.49 eV, counted as 4.5 sites/nm² (in place of one Mo, 0.2 Å from site 7, 14 neighbours at 2.74–3.36 Å and the next at 3.98)\nTo the three boundaries together, at 500 K and a quarter of a monolayer, the free energy of segregation is -0.67 eV. It would be -0.58 without the vibrations and thermal expansion, which are the learned potential's, on the structures that it relaxed.", "cells": [{"cell": "clean grain", "k_mesh": [6, 6, 6], "energy_eV": -635852.1504372944, "stress_GPa": [[0.0661, 0.0, -0.0], [0.0, 0.0661, 0.0], [-0.0, 0.0, 0.0661]], "total_site_moment_bohr_magnetons": 0.0, "start_made_by": "the ideal lattice", "start_angstrom": {"symbols": ["Mo", "Mo", "Mo", "Mo", "Mo", "Mo", "Mo", "Mo", "Mo", "Mo", "Mo", "Mo", "Mo", "Mo", "Mo", "Mo", "Mo", "Mo", "Mo", "Mo", "Mo", "Mo", "Mo", "Mo", "Mo", "Mo", "Mo", "Mo", "Mo", "Mo", "Mo", "Mo", "Mo", "Mo", "Mo", "Mo", "Mo", "Mo", "Mo", "Mo", "Mo", "Mo", "Mo", "Mo", "Mo", "Mo", "Mo", "Mo", "Mo", "Mo", "Mo", "Mo", "Mo", "Mo", "Mo", "Mo", "Mo", "Mo", "Mo", "Mo", "Mo", "Mo", "Mo", "Mo", "Mo", "Mo", "Mo", "Mo", "Mo", "Mo", "Mo", "Mo", "Mo", "Mo", "Mo", "Mo", "Mo", "Mo", "Mo", "Mo", "Mo", "Mo", "Mo", "Mo", "Mo", "Mo", "Mo", "Mo", "Mo", "Mo", "Mo", "Mo", "Mo", "Mo", "Mo", "Mo", "Mo", "Mo", "Mo", "Mo", "Mo", "Mo", "Mo", "Mo", "Mo", "Mo", "Mo", "Mo", "Mo", "Mo", "Mo", "Mo", "Mo", "Mo", "Mo", "Mo", "Mo", "Mo", "Mo", "Mo", "Mo", "Mo", "Mo", "Mo", "Mo", "Mo", "Mo", "Mo"], "cell": [[12.6044, 0.0, 0.0], [0.0, 12.6044, 0.0], [0.0, 0.0, 12.6044]], "positions": [[0.0, 0.0, 0.0], [1.57555, 1.57555, 1.57555], [0.0, 0.0, 3.1511], [1.57555, 1.57555, 4.72665], [0.0, 0.0, 6.3022], [1.57555, 1.57555, 7.87775], [0.0, 0.0, 9.4533], [1.57555, 1.57555, 11.02885], [0.0, 3.1511, 0.0], [1.57555, 4.72665, 1.57555], [0.0, 3.1511, 3.1511], [1.57555, 4.72665, 4.72665], [0.0, 3.1511, 6.3022], [1.57555, 4.72665, 7.87775], [0.0, 3.1511, 9.4533], [1.57555, 4.72665, 11.02885], [0.0, 6.3022, 0.0], [1.57555, 7.87775, 1.57555], [0.0, 6.3022, 3.1511], [1.57555, 7.87775, 4.72665], [0.0, 6.3022, 6.3022], [1.57555, 7.87775, 7.87775], [0.0, 6.3022, 9.4533], [1.57555, 7.87775, 11.02885], [0.0, 9.4533, 0.0], [1.57555, 11.02885, 1.57555], [0.0, 9.4533, 3.1511], [1.57555, 11.02885, 4.72665], [0.0, 9.4533, 6.3022], [1.57555, 11.02885, 7.87775], [0.0, 9.4533, 9.4533], [1.57555, 11.02885, 11.02885], [3.1511, 0.0, 0.0], [4.72665, 1.57555, 1.57555], [3.1511, 0.0, 3.1511], [4.72665, 1.57555, 4.72665], [3.1511, 0.0, 6.3022], [4.72665, 1.57555, 7.87775], [3.1511, 0.0, 9.4533], [4.72665, 1.57555, 11.02885], [3.1511, 3.1511, 0.0], [4.72665, 4.72665, 1.57555], [3.1511, 3.1511, 3.1511], [4.72665, 4.72665, 4.72665], [3.1511, 3.1511, 6.3022], [4.72665, 4.72665, 7.87775], [3.1511, 3.1511, 9.4533], [4.72665, 4.72665, 11.02885], [3.1511, 6.3022, 0.0], [4.72665, 7.87775, 1.57555], [3.1511, 6.3022, 3.1511], [4.72665, 7.87775, 4.72665], [3.1511, 6.3022, 6.3022], [4.72665, 7.87775, 7.87775], [3.1511, 6.3022, 9.4533], [4.72665, 7.87775, 11.02885], [3.1511, 9.4533, 0.0], [4.72665, 11.02885, 1.57555], [3.1511, 9.4533, 3.1511], [4.72665, 11.02885, 4.72665], [3.1511, 9.4533, 6.3022], [4.72665, 11.02885, 7.87775], [3.1511, 9.4533, 9.4533], [4.72665, 11.02885, 11.02885], [6.3022, 0.0, 0.0], [7.87775, 1.57555, 1.57555], [6.3022, 0.0, 3.1511], [7.87775, 1.57555, 4.72665], [6.3022, 0.0, 6.3022], [7.87775, 1.57555, 7.87775], [6.3022, 0.0, 9.4533], [7.87775, 1.57555, 11.02885], [6.3022, 3.1511, 0.0], [7.87775, 4.72665, 1.57555], [6.3022, 3.1511, 3.1511], [7.87775, 4.72665, 4.72665], [6.3022, 3.1511, 6.3022], [7.87775, 4.72665, 7.87775], [6.3022, 3.1511, 9.4533], [7.87775, 4.72665, 11.02885], [6.3022, 6.3022, 0.0], [7.87775, 7.87775, 1.57555], [6.3022, 6.3022, 3.1511], [7.87775, 7.87775, 4.72665], [6.3022, 6.3022, 6.3022], [7.87775, 7.87775, 7.87775], [6.3022, 6.3022, 9.4533], [7.87775, 7.87775, 11.02885], [6.3022, 9.4533, 0.0], [7.87775, 11.02885, 1.57555], [6.3022, 9.4533, 3.1511], [7.87775, 11.02885, 4.72665], [6.3022, 9.4533, 6.3022], [7.87775, 11.02885, 7.87775], [6.3022, 9.4533, 9.4533], [7.87775, 11.02885, 11.02885], [9.4533, 0.0, 0.0], [11.02885, 1.57555, 1.57555], [9.4533, 0.0, 3.1511], [11.02885, 1.57555, 4.72665], [9.4533, 0.0, 6.3022], [11.02885, 1.57555, 7.87775], [9.4533, 0.0, 9.4533], [11.02885, 1.57555, 11.02885], [9.4533, 3.1511, 0.0], [11.02885, 4.72665, 1.57555], [9.4533, 3.1511, 3.1511], [11.02885, 4.72665, 4.72665], [9.4533, 3.1511, 6.3022], [11.02885, 4.72665, 7.87775], [9.4533, 3.1511, 9.4533], [11.02885, 4.72665, 11.02885], [9.4533, 6.3022, 0.0], [11.02885, 7.87775, 1.57555], [9.4533, 6.3022, 3.1511], [11.02885, 7.87775, 4.72665], [9.4533, 6.3022, 6.3022], [11.02885, 7.87775, 7.87775], [9.4533, 6.3022, 9.4533], [11.02885, 7.87775, 11.02885], [9.4533, 9.4533, 0.0], [11.02885, 11.02885, 1.57555], [9.4533, 9.4533, 3.1511], [11.02885, 11.02885, 4.72665], [9.4533, 9.4533, 6.3022], [11.02885, 11.02885, 7.87775], [9.4533, 9.4533, 9.4533], [11.02885, 11.02885, 11.02885]]}, "relaxed_by_dft_angstrom": {"symbols": ["Mo", "Mo", "Mo", "Mo", "Mo", "Mo", "Mo", "Mo", "Mo", "Mo", "Mo", "Mo", "Mo", "Mo", "Mo", "Mo", "Mo", "Mo", "Mo", "Mo", "Mo", "Mo", "Mo", "Mo", "Mo", "Mo", "Mo", "Mo", "Mo", "Mo", "Mo", "Mo", "Mo", "Mo", "Mo", "Mo", "Mo", "Mo", "Mo", "Mo", "Mo", "Mo", "Mo", "Mo", "Mo", "Mo", "Mo", "Mo", "Mo", "Mo", "Mo", "Mo", "Mo", "Mo", "Mo", "Mo", "Mo", "Mo", "Mo", "Mo", "Mo", "Mo", "Mo", "Mo", "Mo", "Mo", "Mo", "Mo", "Mo", "Mo", "Mo", "Mo", "Mo", "Mo", "Mo", "Mo", "Mo", "Mo", "Mo", "Mo", "Mo", "Mo", "Mo", "Mo", "Mo", "Mo", "Mo", "Mo", "Mo", "Mo", "Mo", "Mo", "Mo", "Mo", "Mo", "Mo", "Mo", "Mo", "Mo", "Mo", "Mo", "Mo", "Mo", "Mo", "Mo", "Mo", "Mo", "Mo", "Mo", "Mo", "Mo", "Mo", "Mo", "Mo", "Mo", "Mo", "Mo", "Mo", "Mo", "Mo", "Mo", "Mo", "Mo", "Mo", "Mo", "Mo", "Mo", "Mo"], "cell": [[12.6044, 0.0, 0.0], [0.0, 12.6044, 0.0], [0.0, 0.0, 12.6044]], "positions": [[0.0, 0.0, 0.0], [1.57555, 1.57555, 1.57555], [0.0, 0.0, 3.1511], [1.57555, 1.57555, 4.72665], [0.0, 0.0, 6.3022], [1.57555, 1.57555, 7.87775], [0.0, 0.0, 9.4533], [1.57555, 1.57555, 11.02885], [0.0, 3.1511, 0.0], [1.57555, 4.72665, 1.57555], [0.0, 3.1511, 3.1511], [1.57555, 4.72665, 4.72665], [0.0, 3.1511, 6.3022], [1.57555, 4.72665, 7.87775], [0.0, 3.1511, 9.4533], [1.57555, 4.72665, 11.02885], [0.0, 6.3022, 0.0], [1.57555, 7.87775, 1.57555], [0.0, 6.3022, 3.1511], [1.57555, 7.87775, 4.72665], [0.0, 6.3022, 6.3022], [1.57555, 7.87775, 7.87775], [0.0, 6.3022, 9.4533], [1.57555, 7.87775, 11.02885], [0.0, 9.4533, 0.0], [1.57555, 11.02885, 1.57555], [0.0, 9.4533, 3.1511], [1.57555, 11.02885, 4.72665], [0.0, 9.4533, 6.3022], [1.57555, 11.02885, 7.87775], [0.0, 9.4533, 9.4533], [1.57555, 11.02885, 11.02885], [3.1511, 0.0, 0.0], [4.72665, 1.57555, 1.57555], [3.1511, 0.0, 3.1511], [4.72665, 1.57555, 4.72665], [3.1511, 0.0, 6.3022], [4.72665, 1.57555, 7.87775], [3.1511, 0.0, 9.4533], [4.72665, 1.57555, 11.02885], [3.1511, 3.1511, 0.0], [4.72665, 4.72665, 1.57555], [3.1511, 3.1511, 3.1511], [4.72665, 4.72665, 4.72665], [3.1511, 3.1511, 6.3022], [4.72665, 4.72665, 7.87775], [3.1511, 3.1511, 9.4533], [4.72665, 4.72665, 11.02885], [3.1511, 6.3022, 0.0], [4.72665, 7.87775, 1.57555], [3.1511, 6.3022, 3.1511], [4.72665, 7.87775, 4.72665], [3.1511, 6.3022, 6.3022], [4.72665, 7.87775, 7.87775], [3.1511, 6.3022, 9.4533], [4.72665, 7.87775, 11.02885], [3.1511, 9.4533, 0.0], [4.72665, 11.02885, 1.57555], [3.1511, 9.4533, 3.1511], [4.72665, 11.02885, 4.72665], [3.1511, 9.4533, 6.3022], [4.72665, 11.02885, 7.87775], [3.1511, 9.4533, 9.4533], [4.72665, 11.02885, 11.02885], [6.3022, 0.0, 0.0], [7.87775, 1.57555, 1.57555], [6.3022, 0.0, 3.1511], [7.87775, 1.57555, 4.72665], [6.3022, 0.0, 6.3022], [7.87775, 1.57555, 7.87775], [6.3022, 0.0, 9.4533], [7.87775, 1.57555, 11.02885], [6.3022, 3.1511, 0.0], [7.87775, 4.72665, 1.57555], [6.3022, 3.1511, 3.1511], [7.87775, 4.72665, 4.72665], [6.3022, 3.1511, 6.3022], [7.87775, 4.72665, 7.87775], [6.3022, 3.1511, 9.4533], [7.87775, 4.72665, 11.02885], [6.3022, 6.3022, 0.0], [7.87775, 7.87775, 1.57555], [6.3022, 6.3022, 3.1511], [7.87775, 7.87775, 4.72665], [6.3022, 6.3022, 6.3022], [7.87775, 7.87775, 7.87775], [6.3022, 6.3022, 9.4533], [7.87775, 7.87775, 11.02885], [6.3022, 9.4533, 0.0], [7.87775, 11.02885, 1.57555], [6.3022, 9.4533, 3.1511], [7.87775, 11.02885, 4.72665], [6.3022, 9.4533, 6.3022], [7.87775, 11.02885, 7.87775], [6.3022, 9.4533, 9.4533], [7.87775, 11.02885, 11.02885], [9.4533, 0.0, 0.0], [11.02885, 1.57555, 1.57555], [9.4533, 0.0, 3.1511], [11.02885, 1.57555, 4.72665], [9.4533, 0.0, 6.3022], [11.02885, 1.57555, 7.87775], [9.4533, 0.0, 9.4533], [11.02885, 1.57555, 11.02885], [9.4533, 3.1511, 0.0], [11.02885, 4.72665, 1.57555], [9.4533, 3.1511, 3.1511], [11.02885, 4.72665, 4.72665], [9.4533, 3.1511, 6.3022], [11.02885, 4.72665, 7.87775], [9.4533, 3.1511, 9.4533], [11.02885, 4.72665, 11.02885], [9.4533, 6.3022, 0.0], [11.02885, 7.87775, 1.57555], [9.4533, 6.3022, 3.1511], [11.02885, 7.87775, 4.72665], [9.4533, 6.3022, 6.3022], [11.02885, 7.87775, 7.87775], [9.4533, 6.3022, 9.4533], [11.02885, 7.87775, 11.02885], [9.4533, 9.4533, 0.0], [11.02885, 11.02885, 1.57555], [9.4533, 9.4533, 3.1511], [11.02885, 11.02885, 4.72665], [9.4533, 9.4533, 6.3022], [11.02885, 11.02885, 7.87775], [9.4533, 9.4533, 9.4533], [11.02885, 11.02885, 11.02885]]}}, {"cell": "grain with one Zr", "site": "in place of one Mo, 14 neighbours at 2.78–3.17 Å and the next at 4.47", "energy_from_the_grain_eV": 0.0, "k_mesh": [6, 6, 6], "energy_eV": -635079.6859539392, "stress_GPa": [[-0.5773, -0.0, -0.0], [-0.0, -0.5773, -0.0], [-0.0, -0.0, -0.5773]], "total_site_moment_bohr_magnetons": 0.0, "start_made_by": "relaxation in the learned potential PET-OMat", "start_angstrom": {"symbols": ["Zr", "Mo", "Mo", "Mo", "Mo", "Mo", "Mo", "Mo", "Mo", "Mo", "Mo", "Mo", "Mo", "Mo", "Mo", "Mo", "Mo", "Mo", "Mo", "Mo", "Mo", "Mo", "Mo", "Mo", "Mo", "Mo", "Mo", "Mo", "Mo", "Mo", "Mo", "Mo", "Mo", "Mo", "Mo", "Mo", "Mo", "Mo", "Mo", "Mo", "Mo", "Mo", "Mo", "Mo", "Mo", "Mo", "Mo", "Mo", "Mo", "Mo", "Mo", "Mo", "Mo", "Mo", "Mo", "Mo", "Mo", "Mo", "Mo", "Mo", "Mo", "Mo", "Mo", "Mo", "Mo", "Mo", "Mo", "Mo", "Mo", "Mo", "Mo", "Mo", "Mo", "Mo", "Mo", "Mo", "Mo", "Mo", "Mo", "Mo", "Mo", "Mo", "Mo", "Mo", "Mo", "Mo", "Mo", "Mo", "Mo", "Mo", "Mo", "Mo", "Mo", "Mo", "Mo", "Mo", "Mo", "Mo", "Mo", "Mo", "Mo", "Mo", "Mo", "Mo", "Mo", "Mo", "Mo", "Mo", "Mo", "Mo", "Mo", "Mo", "Mo", "Mo", "Mo", "Mo", "Mo", "Mo", "Mo", "Mo", "Mo", "Mo", "Mo", "Mo", "Mo", "Mo", "Mo", "Mo"], "cell": [[12.6044, 0.0, 0.0], [0.0, 12.6044, 0.0], [0.0, 0.0, 12.6044]], "positions": [[0.000457, 0.001355, 0.004553], [1.604906, 1.605804, 1.609002], [0.000457, 0.001355, 3.173023], [1.577016, 1.577914, 4.739449], [0.000457, 0.001355, 6.306753], [1.577016, 1.577914, 7.874057], [0.000457, 0.001355, 9.440483], [1.604906, 1.605804, 11.004504], [0.000457, 3.169825, 0.004553], [1.577016, 4.736251, 1.581111], [0.000457, 3.159676, 3.162873], [1.576874, 4.729056, 4.732254], [0.000457, 3.153555, 6.306753], [1.576874, 4.729056, 7.881252], [0.000457, 3.159676, 9.450632], [1.577016, 4.736251, 11.032394], [0.000457, 6.303555, 0.004553], [1.577016, 7.87086, 1.581111], [0.000457, 6.303555, 3.156753], [1.576874, 7.878055, 4.732254], [0.000457, 6.303555, 6.306753], [1.576874, 7.878055, 7.881252], [0.000457, 6.303555, 9.456753], [1.577016, 7.87086, 11.032394], [0.000457, 9.437285, 0.004553], [1.604906, 11.001307, 1.609002], [0.000457, 9.447435, 3.162873], [1.577016, 11.029197, 4.739449], [0.000457, 9.453555, 6.306753], [1.577016, 11.029197, 7.874057], [0.000457, 9.447435, 9.450632], [1.604906, 11.001307, 11.004504], [3.168927, 0.001355, 0.004553], [4.735353, 1.577914, 1.581111], [3.158778, 0.001355, 3.162873], [4.728158, 1.577772, 4.732254], [3.152657, 0.001355, 6.306753], [4.728158, 1.577772, 7.881252], [3.158778, 0.001355, 9.450632], [4.735353, 1.577914, 11.032394], [3.158778, 3.159676, 0.004553], [4.728158, 4.729056, 1.580969], [3.149546, 3.150444, 3.153641], [4.728634, 4.729532, 4.732729], [3.152297, 3.153195, 6.306753], [4.728634, 4.729532, 7.880776], [3.149546, 3.150444, 9.459864], [4.728158, 4.729056, 11.032536], [3.152657, 6.303555, 0.004553], [4.728158, 7.878055, 1.580969], [3.152297, 6.303555, 3.156392], [4.728634, 7.877579, 4.732729], [3.152189, 6.303555, 6.306753], [4.728634, 7.877579, 7.880776], [3.152297, 6.303555, 9.457113], [4.728158, 7.878055, 11.032536], [3.158778, 9.447435, 0.004553], [4.735353, 11.029197, 1.581111], [3.149546, 9.456667, 3.153641], [4.728158, 11.029339, 4.732254], [3.152297, 9.453916, 6.306753], [4.728158, 11.029339, 7.881252], [3.149546, 9.456667, 9.459864], [4.735353, 11.029197, 11.032394], [6.302657, 0.001355, 0.004553], [7.869961, 1.577914, 1.581111], [6.302657, 0.001355, 3.156753], [7.877156, 1.577772, 4.732254], [6.302657, 0.001355, 6.306753], [7.877156, 1.577772, 7.881252], [6.302657, 0.001355, 9.456753], [7.869961, 1.577914, 11.032394], [6.302657, 3.153555, 0.004553], [7.877156, 4.729056, 1.580969], [6.302657, 3.153195, 3.156392], [7.876681, 4.729532, 4.732729], [6.302657, 3.153087, 6.306753], [7.876681, 4.729532, 7.880776], [6.302657, 3.153195, 9.457113], [7.877156, 4.729056, 11.032536], [6.302657, 6.303555, 0.004553], [7.877156, 7.878055, 1.580969], [6.302657, 6.303555, 3.156284], [7.876681, 7.877579, 4.732729], [6.302657, 6.303555, 6.306753], [7.876681, 7.877579, 7.880776], [6.302657, 6.303555, 9.457221], [7.877156, 7.878055, 11.032536], [6.302657, 9.453555, 0.004553], [7.869961, 11.029197, 1.581111], [6.302657, 9.453916, 3.156392], [7.877156, 11.029339, 4.732254], [6.302657, 9.454024, 6.306753], [7.877156, 11.029339, 7.881252], [6.302657, 9.453916, 9.457113], [7.869961, 11.029197, 11.032394], [9.436387, 0.001355, 0.004553], [11.000408, 1.605804, 1.609002], [9.446537, 0.001355, 3.162873], [11.028299, 1.577914, 4.739449], [9.452657, 0.001355, 6.306753], [11.028299, 1.577914, 7.874057], [9.446537, 0.001355, 9.450632], [11.000408, 1.605804, 11.004504], [9.446537, 3.159676, 0.004553], [11.028299, 4.736251, 1.581111], [9.455769, 3.150444, 3.153641], [11.028441, 4.729056, 4.732254], [9.453018, 3.153195, 6.306753], [11.028441, 4.729056, 7.881252], [9.455769, 3.150444, 9.459864], [11.028299, 4.736251, 11.032394], [9.452657, 6.303555, 0.004553], [11.028299, 7.87086, 1.581111], [9.453018, 6.303555, 3.156392], [11.028441, 7.878055, 4.732254], [9.453126, 6.303555, 6.306753], [11.028441, 7.878055, 7.881252], [9.453018, 6.303555, 9.457113], [11.028299, 7.87086, 11.032394], [9.446537, 9.447435, 0.004553], [11.000408, 11.001307, 1.609002], [9.455769, 9.456667, 3.153641], [11.028299, 11.029197, 4.739449], [9.453018, 9.453916, 6.306753], [11.028299, 11.029197, 7.874057], [9.455769, 9.456667, 9.459864], [11.000408, 11.001307, 11.004504]]}, "relaxed_by_dft_angstrom": {"symbols": ["Zr", "Mo", "Mo", "Mo", "Mo", "Mo", "Mo", "Mo", "Mo", "Mo", "Mo", "Mo", "Mo", "Mo", "Mo", "Mo", "Mo", "Mo", "Mo", "Mo", "Mo", "Mo", "Mo", "Mo", "Mo", "Mo", "Mo", "Mo", "Mo", "Mo", "Mo", "Mo", "Mo", "Mo", "Mo", "Mo", "Mo", "Mo", "Mo", "Mo", "Mo", "Mo", "Mo", "Mo", "Mo", "Mo", "Mo", "Mo", "Mo", "Mo", "Mo", "Mo", "Mo", "Mo", "Mo", "Mo", "Mo", "Mo", "Mo", "Mo", "Mo", "Mo", "Mo", "Mo", "Mo", "Mo", "Mo", "Mo", "Mo", "Mo", "Mo", "Mo", "Mo", "Mo", "Mo", "Mo", "Mo", "Mo", "Mo", "Mo", "Mo", "Mo", "Mo", "Mo", "Mo", "Mo", "Mo", "Mo", "Mo", "Mo", "Mo", "Mo", "Mo", "Mo", "Mo", "Mo", "Mo", "Mo", "Mo", "Mo", "Mo", "Mo", "Mo", "Mo", "Mo", "Mo", "Mo", "Mo", "Mo", "Mo", "Mo", "Mo", "Mo", "Mo", "Mo", "Mo", "Mo", "Mo", "Mo", "Mo", "Mo", "Mo", "Mo", "Mo", "Mo", "Mo", "Mo", "Mo"], "cell": [[12.6044, 0.0, 0.0], [0.0, 12.6044, 0.0], [0.0, 0.0, 12.6044]], "positions": [[0.000457, 0.001355, 0.004553], [1.604906, 1.605804, 1.609002], [0.000457, 0.001355, 3.173023], [1.577016, 1.577914, 4.739449], [0.000457, 0.001355, 6.306753], [1.577016, 1.577914, 7.874057], [0.000457, 0.001355, 9.440483], [1.604906, 1.605804, 11.004504], [0.000457, 3.169825, 0.004553], [1.577016, 4.736251, 1.581111], [0.000457, 3.159676, 3.162873], [1.576874, 4.729056, 4.732254], [0.000457, 3.153555, 6.306753], [1.576874, 4.729056, 7.881252], [0.000457, 3.159676, 9.450632], [1.577016, 4.736251, 11.032394], [0.000457, 6.303555, 0.004553], [1.577016, 7.87086, 1.581111], [0.000457, 6.303555, 3.156753], [1.576874, 7.878055, 4.732254], [0.000457, 6.303555, 6.306753], [1.576874, 7.878055, 7.881252], [0.000457, 6.303555, 9.456753], [1.577016, 7.87086, 11.032394], [0.000457, 9.437285, 0.004553], [1.604906, 11.001307, 1.609002], [0.000457, 9.447435, 3.162873], [1.577016, 11.029197, 4.739449], [0.000457, 9.453555, 6.306753], [1.577016, 11.029197, 7.874057], [0.000457, 9.447435, 9.450632], [1.604906, 11.001307, 11.004504], [3.168927, 0.001355, 0.004553], [4.735353, 1.577914, 1.581111], [3.158778, 0.001355, 3.162873], [4.728158, 1.577772, 4.732254], [3.152657, 0.001355, 6.306753], [4.728158, 1.577772, 7.881252], [3.158778, 0.001355, 9.450632], [4.735353, 1.577914, 11.032394], [3.158778, 3.159676, 0.004553], [4.728158, 4.729056, 1.580969], [3.149546, 3.150444, 3.153641], [4.728634, 4.729532, 4.732729], [3.152297, 3.153195, 6.306753], [4.728634, 4.729532, 7.880776], [3.149546, 3.150444, 9.459864], [4.728158, 4.729056, 11.032536], [3.152657, 6.303555, 0.004553], [4.728158, 7.878055, 1.580969], [3.152297, 6.303555, 3.156392], [4.728634, 7.877579, 4.732729], [3.152189, 6.303555, 6.306753], [4.728634, 7.877579, 7.880776], [3.152297, 6.303555, 9.457113], [4.728158, 7.878055, 11.032536], [3.158778, 9.447435, 0.004553], [4.735353, 11.029197, 1.581111], [3.149546, 9.456667, 3.153641], [4.728158, 11.029339, 4.732254], [3.152297, 9.453916, 6.306753], [4.728158, 11.029339, 7.881252], [3.149546, 9.456667, 9.459864], [4.735353, 11.029197, 11.032394], [6.302657, 0.001355, 0.004553], [7.869961, 1.577914, 1.581111], [6.302657, 0.001355, 3.156753], [7.877156, 1.577772, 4.732254], [6.302657, 0.001355, 6.306753], [7.877156, 1.577772, 7.881252], [6.302657, 0.001355, 9.456753], [7.869961, 1.577914, 11.032394], [6.302657, 3.153555, 0.004553], [7.877156, 4.729056, 1.580969], [6.302657, 3.153195, 3.156392], [7.876681, 4.729532, 4.732729], [6.302657, 3.153087, 6.306753], [7.876681, 4.729532, 7.880776], [6.302657, 3.153195, 9.457113], [7.877156, 4.729056, 11.032536], [6.302657, 6.303555, 0.004553], [7.877156, 7.878055, 1.580969], [6.302657, 6.303555, 3.156284], [7.876681, 7.877579, 4.732729], [6.302657, 6.303555, 6.306753], [7.876681, 7.877579, 7.880776], [6.302657, 6.303555, 9.457221], [7.877156, 7.878055, 11.032536], [6.302657, 9.453555, 0.004553], [7.869961, 11.029197, 1.581111], [6.302657, 9.453916, 3.156392], [7.877156, 11.029339, 4.732254], [6.302657, 9.454024, 6.306753], [7.877156, 11.029339, 7.881252], [6.302657, 9.453916, 9.457113], [7.869961, 11.029197, 11.032394], [9.436387, 0.001355, 0.004553], [11.000408, 1.605804, 1.609002], [9.446537, 0.001355, 3.162873], [11.028299, 1.577914, 4.739449], [9.452657, 0.001355, 6.306753], [11.028299, 1.577914, 7.874057], [9.446537, 0.001355, 9.450632], [11.000408, 1.605804, 11.004504], [9.446537, 3.159676, 0.004553], [11.028299, 4.736251, 1.581111], [9.455769, 3.150444, 3.153641], [11.028441, 4.729056, 4.732254], [9.453018, 3.153195, 6.306753], [11.028441, 4.729056, 7.881252], [9.455769, 3.150444, 9.459864], [11.028299, 4.736251, 11.032394], [9.452657, 6.303555, 0.004553], [11.028299, 7.87086, 1.581111], [9.453018, 6.303555, 3.156392], [11.028441, 7.878055, 4.732254], [9.453126, 6.303555, 6.306753], [11.028441, 7.878055, 7.881252], [9.453018, 6.303555, 9.457113], [11.028299, 7.87086, 11.032394], [9.446537, 9.447435, 0.004553], [11.000408, 11.001307, 1.609002], [9.455769, 9.456667, 3.153641], [11.028299, 11.029197, 4.739449], [9.453018, 9.453916, 6.306753], [11.028299, 11.029197, 7.874057], [9.455769, 9.456667, 9.459864], [11.000408, 11.001307, 11.004504]]}}, {"cell": "clean Σ3(111) tilt boundary", "k_mesh": [5, 5, 2], "energy_eV": -476871.49597638065, "stress_GPa": [[2.1327, -0.0106, -0.0031], [-0.0106, 2.119, -0.0477], [-0.0031, -0.0477, 0.9486]], "total_site_moment_bohr_magnetons": 0.0, "start_made_by": "relaxation in the learned potential PET-OMat", "start_angstrom": {"symbols": ["Mo", "Mo", "Mo", "Mo", "Mo", "Mo", "Mo", "Mo", "Mo", "Mo", "Mo", "Mo", "Mo", "Mo", "Mo", "Mo", "Mo", "Mo", "Mo", "Mo", "Mo", "Mo", "Mo", "Mo", "Mo", "Mo", "Mo", "Mo", "Mo", "Mo", "Mo", "Mo", "Mo", "Mo", "Mo", "Mo", "Mo", "Mo", "Mo", "Mo", "Mo", "Mo", "Mo", "Mo", "Mo", "Mo", "Mo", "Mo", "Mo", "Mo", "Mo", "Mo", "Mo", "Mo", "Mo", "Mo", "Mo", "Mo", "Mo", "Mo", "Mo", "Mo", "Mo", "Mo", "Mo", "Mo", "Mo", "Mo", "Mo", "Mo", "Mo", "Mo", "Mo", "Mo", "Mo", "Mo", "Mo", "Mo", "Mo", "Mo", "Mo", "Mo", "Mo", "Mo", "Mo", "Mo", "Mo", "Mo", "Mo", "Mo", "Mo", "Mo", "Mo", "Mo", "Mo", "Mo"], "cell": [[8.912657, 0.0, 0.0], [4.456328, 7.718587, 0.0], [-1.931076, 0.771859, 22.430559]], "positions": [[-0.902626, 1.562331, 17.290466], [1.399694, 2.72393, 18.512611], [3.628939, 4.012371, 19.229863], [-0.82497, 1.433999, 20.139424], [1.400977, 2.724007, 21.103054], [3.631038, 4.007791, 21.969558], [1.105023, 0.664023, 0.485486], [3.335085, 1.947806, 1.35199], [5.561031, 3.237814, 2.315621], [1.107122, 0.659443, 3.225182], [3.336367, 1.947883, 3.942433], [5.638687, 3.109482, 5.164578], [1.254547, 2.976905, 16.066221], [5.712955, 8.122096, 15.34456], [3.481143, 1.694458, 14.435229], [1.254851, 2.977047, 13.47698], [5.709964, 8.125701, 12.613772], [3.482292, 1.692371, 11.679407], [1.25377, 2.979443, 10.775637], [1.254262, 0.405406, 9.841272], [3.48121, 1.694767, 8.978065], [1.254918, 2.977355, 8.019815], [1.25127, 0.409011, 7.110484], [3.481514, 1.694908, 6.388823], [1.325538, 5.421625, 17.290466], [3.627858, 6.583223, 18.512611], [5.857103, 7.871664, 19.229863], [1.403195, 5.293293, 20.139424], [3.629141, 6.5833, 21.103054], [5.859202, 7.867084, 21.969558], [3.333187, 4.523316, 0.485486], [5.563249, 5.8071, 1.35199], [7.789195, 7.097108, 2.315621], [3.335286, 4.518736, 3.225182], [5.564531, 5.807177, 3.942433], [7.866851, 6.968776, 5.164578], [3.482712, 6.836199, 16.066221], [3.484791, 4.262803, 15.34456], [5.709307, 5.553752, 14.435229], [3.483015, 6.83634, 13.47698], [3.4818, 4.266408, 12.613772], [5.710456, 5.551664, 11.679407], [3.481934, 6.838736, 10.775637], [3.482426, 4.264699, 9.841272], [5.709375, 5.55406, 8.978065], [3.483082, 6.836649, 8.019815], [3.479435, 4.268304, 7.110484], [5.709678, 5.554202, 6.388823], [3.553702, 1.562331, 17.290466], [5.856023, 2.72393, 18.512611], [8.085267, 4.012371, 19.229863], [3.631359, 1.433999, 20.139424], [5.857305, 2.724007, 21.103054], [8.087367, 4.007791, 21.969558], [5.561351, 0.664023, 0.485486], [7.791413, 1.947806, 1.35199], [10.017359, 3.237814, 2.315621], [5.56345, 0.659443, 3.225182], [7.792695, 1.947883, 3.942433], [10.095016, 3.109482, 5.164578], [5.710876, 2.976905, 16.066221], [10.169283, 8.122096, 15.34456], [7.937472, 1.694458, 14.435229], [5.711179, 2.977047, 13.47698], [10.166292, 8.125701, 12.613772], [7.93862, 1.692371, 11.679407], [5.710098, 2.979443, 10.775637], [5.71059, 0.405406, 9.841272], [7.937539, 1.694767, 8.978065], [5.711246, 2.977355, 8.019815], [5.707599, 0.409011, 7.110484], [7.937842, 1.694908, 6.388823], [5.781867, 5.421625, 17.290466], [8.084187, 6.583223, 18.512611], [10.313432, 7.871664, 19.229863], [5.859523, 5.293293, 20.139424], [8.085469, 6.5833, 21.103054], [10.315531, 7.867084, 21.969558], [7.789516, 4.523316, 0.485486], [10.019577, 5.8071, 1.35199], [12.245523, 7.097108, 2.315621], [7.791615, 4.518736, 3.225182], [10.020859, 5.807177, 3.942433], [12.32318, 6.968776, 5.164578], [7.93904, 6.836199, 16.066221], [7.941119, 4.262803, 15.34456], [10.165636, 5.553752, 14.435229], [7.939343, 6.83634, 13.47698], [7.938128, 4.266408, 12.613772], [10.166784, 5.551664, 11.679407], [7.938262, 6.838736, 10.775637], [7.938754, 4.264699, 9.841272], [10.165703, 5.55406, 8.978065], [7.93941, 6.836649, 8.019815], [7.935763, 4.268304, 7.110484], [10.166006, 5.554202, 6.388823]]}, "relaxed_by_dft_angstrom": {"symbols": ["Mo", "Mo", "Mo", "Mo", "Mo", "Mo", "Mo", "Mo", "Mo", "Mo", "Mo", "Mo", "Mo", "Mo", "Mo", "Mo", "Mo", "Mo", "Mo", "Mo", "Mo", "Mo", "Mo", "Mo", "Mo", "Mo", "Mo", "Mo", "Mo", "Mo", "Mo", "Mo", "Mo", "Mo", "Mo", "Mo", "Mo", "Mo", "Mo", "Mo", "Mo", "Mo", "Mo", "Mo", "Mo", "Mo", "Mo", "Mo", "Mo", "Mo", "Mo", "Mo", "Mo", "Mo", "Mo", "Mo", "Mo", "Mo", "Mo", "Mo", "Mo", "Mo", "Mo", "Mo", "Mo", "Mo", "Mo", "Mo", "Mo", "Mo", "Mo", "Mo", "Mo", "Mo", "Mo", "Mo", "Mo", "Mo", "Mo", "Mo", "Mo", "Mo", "Mo", "Mo", "Mo", "Mo", "Mo", "Mo", "Mo", "Mo", "Mo", "Mo", "Mo", "Mo", "Mo", "Mo"], "cell": [[8.912657, 0.0, 0.0], [4.456328, 7.718587, 0.0], [-1.931076, 0.771859, 22.430559]], "positions": [[-0.900266, 1.562659, 17.299248], [1.403379, 2.722577, 18.505559], [3.626514, 4.017454, 19.21225], [-0.82319, 1.432791, 20.157596], [1.39836, 2.728034, 21.085466], [3.630454, 4.008203, 21.99138], [1.105607, 0.66361, 0.463664], [3.337702, 1.943779, 1.369579], [5.559251, 3.239023, 2.297448], [1.109548, 0.654359, 3.242795], [3.332682, 1.949237, 3.949485], [5.636327, 3.109155, 5.155797], [1.253321, 2.978602, 16.075356], [5.714002, 8.118224, 15.353528], [3.479322, 1.69687, 14.428457], [1.25583, 2.973703, 13.498294], [5.709014, 8.126909, 12.601157], [3.481327, 1.693572, 11.690782], [1.254734, 2.978241, 10.764262], [1.255211, 0.404198, 9.853887], [3.480231, 1.69811, 8.95675], [1.256739, 2.974943, 8.026587], [1.250223, 0.412883, 7.101516], [3.48274, 1.693211, 6.379689], [1.327898, 5.421952, 17.299248], [3.631543, 6.58187, 18.505559], [5.854678, 7.876748, 19.21225], [1.404974, 5.292084, 20.157596], [3.626524, 6.587328, 21.085466], [5.858618, 7.867497, 21.99138], [3.333771, 4.522904, 0.463664], [5.565866, 5.803073, 1.369579], [7.787415, 7.098316, 2.297448], [3.337712, 4.513653, 3.242795], [5.560846, 5.80853, 3.949485], [7.864491, 6.968448, 5.155797], [3.481485, 6.837896, 16.075356], [3.485838, 4.258931, 15.353528], [5.707486, 5.556164, 14.428457], [3.483994, 6.832996, 13.498294], [3.48085, 4.267615, 12.601157], [5.709491, 5.552866, 11.690782], [3.482898, 6.837535, 10.764262], [3.483375, 4.263492, 9.853887], [5.708395, 5.557404, 8.95675], [3.484903, 6.834237, 8.026587], [3.478387, 4.272176, 7.101516], [5.710904, 5.552505, 6.379689], [3.556062, 1.562659, 17.299248], [5.859707, 2.722577, 18.505559], [8.082842, 4.017454, 19.21225], [3.633139, 1.432791, 20.157596], [5.854688, 2.728034, 21.085466], [8.086783, 4.008203, 21.99138], [5.561936, 0.66361, 0.463664], [7.79403, 1.943779, 1.369579], [10.01558, 3.239023, 2.297448], [5.565876, 0.654359, 3.242795], [7.789011, 1.949237, 3.949485], [10.092656, 3.109155, 5.155797], [5.70965, 2.978602, 16.075356], [10.17033, 8.118224, 15.353528], [7.935651, 1.69687, 14.428457], [5.712159, 2.973703, 13.498294], [10.165342, 8.126909, 12.601157], [7.937656, 1.693572, 11.690782], [5.711063, 2.978241, 10.764262], [5.71154, 0.404198, 9.853887], [7.936559, 1.69811, 8.95675], [5.713068, 2.974943, 8.026587], [5.706552, 0.412883, 7.101516], [7.939069, 1.693211, 6.379689], [5.784226, 5.421952, 17.299248], [8.087871, 6.58187, 18.505559], [10.311006, 7.876748, 19.21225], [5.861303, 5.292084, 20.157596], [8.082852, 6.587328, 21.085466], [10.314947, 7.867497, 21.99138], [7.7901, 4.522904, 0.463664], [10.022194, 5.803073, 1.369579], [12.243744, 7.098316, 2.297448], [7.79404, 4.513653, 3.242795], [10.017175, 5.80853, 3.949485], [12.32082, 6.968448, 5.155797], [7.937814, 6.837896, 16.075356], [7.942166, 4.258931, 15.353528], [10.163815, 5.556164, 14.428457], [7.940323, 6.832996, 13.498294], [7.937178, 4.267615, 12.601157], [10.16582, 5.552866, 11.690782], [7.939227, 6.837535, 10.764262], [7.939704, 4.263492, 9.853887], [10.164723, 5.557404, 8.95675], [7.941232, 6.834237, 8.026587], [7.934716, 4.272176, 7.101516], [10.167233, 5.552505, 6.379689]]}}, {"cell": "Σ3(111) tilt boundary with one Zr", "site": "in place of one Mo, 0.0 Å from site 3, 14 neighbours at 2.85–3.32 Å and the next at 4.45", "energy_from_the_grain_eV": -0.605, "k_mesh": [5, 5, 2], "energy_eV": -476099.623115624, "stress_GPa": [[1.2376, -0.0014, 0.143], [-0.0014, 1.2267, -0.279], [0.143, -0.279, -0.3328]], "total_site_moment_bohr_magnetons": 0.0, "start_made_by": "relaxation in the learned potential PET-OMat", "start_angstrom": {"symbols": ["Mo", "Mo", "Mo", "Mo", "Mo", "Mo", "Mo", "Mo", "Mo", "Mo", "Mo", "Mo", "Mo", "Mo", "Mo", "Mo", "Mo", "Mo", "Mo", "Mo", "Mo", "Mo", "Mo", "Mo", "Mo", "Mo", "Mo", "Mo", "Mo", "Mo", "Mo", "Mo", "Mo", "Mo", "Mo", "Mo", "Mo", "Mo", "Mo", "Mo", "Mo", "Mo", "Mo", "Mo", "Mo", "Mo", "Mo", "Mo", "Zr", "Mo", "Mo", "Mo", "Mo", "Mo", "Mo", "Mo", "Mo", "Mo", "Mo", "Mo", "Mo", "Mo", "Mo", "Mo", "Mo", "Mo", "Mo", "Mo", "Mo", "Mo", "Mo", "Mo", "Mo", "Mo", "Mo", "Mo", "Mo", "Mo", "Mo", "Mo", "Mo", "Mo", "Mo", "Mo", "Mo", "Mo", "Mo", "Mo", "Mo", "Mo", "Mo", "Mo", "Mo", "Mo", "Mo", "Mo"], "cell": [[8.912657, 0.0, 0.0], [4.456328, 7.718587, 0.0], [-1.931076, 0.771859, 22.430559]], "positions": [[-0.899054, 1.543436, 17.302444], [1.332478, 2.793583, 18.54218], [3.609324, 4.064627, 19.252295], [-0.84325, 1.460021, 20.194222], [1.376048, 2.7688, 21.109483], [3.613848, 4.050834, 22.020328], [1.089541, 0.698077, 0.48508], [3.321986, 1.978455, 1.389165], [5.544606, 3.26968, 2.313282], [1.096013, 0.685522, 3.262559], [3.319186, 1.981473, 3.962948], [5.6362, 3.115479, 5.16343], [1.235506, 2.972412, 16.077751], [5.725166, 8.089039, 15.325505], [3.497605, 1.66815, 14.372589], [1.266929, 2.951015, 13.4898], [5.721189, 8.098772, 12.582901], [3.496408, 1.669391, 11.690742], [1.268824, 2.955286, 10.755733], [1.271417, 0.383264, 9.848645], [3.493571, 1.67802, 8.950952], [1.26975, 2.955182, 8.024189], [1.261806, 0.39577, 7.097348], [3.495018, 1.676217, 6.383182], [1.350795, 5.440392, 17.302977], [3.612916, 6.625684, 18.519288], [5.832421, 7.911292, 19.251206], [1.395815, 5.340572, 20.193636], [3.60977, 6.624383, 21.105883], [5.837383, 7.901647, 22.020284], [3.318352, 4.558999, 0.485082], [5.550473, 5.837557, 1.390427], [7.774968, 7.133043, 2.313335], [3.324217, 4.545295, 3.262119], [5.547769, 5.840308, 3.962379], [7.864098, 6.974013, 5.163825], [3.501365, 6.807473, 16.072892], [3.502828, 4.238099, 15.326162], [5.713139, 5.532743, 14.401495], [3.50004, 6.807684, 13.487574], [3.497091, 4.245921, 12.582664], [5.723968, 5.528728, 11.679357], [3.497848, 6.814198, 10.752248], [3.497696, 4.239237, 9.848703], [5.721747, 5.53678, 8.951769], [3.498015, 6.814325, 8.024632], [3.490224, 4.255322, 7.097006], [5.722957, 5.535888, 6.382], [3.557594, 1.569496, 17.30309], [5.88597, 2.788378, 18.52698], [8.062129, 4.06118, 19.222263], [3.615166, 1.473258, 20.225978], [5.842844, 2.768845, 21.106492], [8.070216, 4.045168, 22.013388], [5.546245, 0.698724, 0.473041], [7.77914, 1.978512, 1.387783], [10.000888, 3.272433, 2.314525], [5.552377, 0.68564, 3.26576], [7.776206, 1.981334, 3.962424], [10.092511, 3.115155, 5.163229], [5.772932, 2.977914, 16.064226], [10.19343, 8.088096, 15.324262], [7.955032, 1.656388, 14.404322], [5.733731, 2.950599, 13.486271], [10.186278, 8.098339, 12.582957], [7.953421, 1.668424, 11.679681], [5.726833, 2.955179, 10.754804], [5.724014, 0.38324, 9.848539], [7.950187, 1.677588, 8.952224], [5.726494, 2.955218, 8.024173], [5.718758, 0.395627, 7.097266], [7.951222, 1.67626, 6.381924], [5.763744, 5.440662, 17.304001], [8.070959, 6.581421, 18.514927], [10.29827, 7.912367, 19.25034], [5.833573, 5.338864, 20.193121], [8.065777, 6.618586, 21.103459], [10.302422, 7.901846, 22.020358], [7.773923, 4.558762, 0.485019], [10.006798, 5.83694, 1.386809], [12.226628, 7.133095, 2.313446], [7.780532, 4.545208, 3.261667], [10.003973, 5.840241, 3.962164], [12.320872, 6.974172, 5.163713], [7.954954, 6.746094, 16.050662], [7.961144, 4.227598, 15.35027], [10.19378, 5.531281, 14.403065], [7.956666, 6.801254, 13.483527], [7.953852, 4.241332, 12.588846], [10.182279, 5.528467, 11.679496], [7.954205, 6.813285, 10.753732], [7.954141, 4.241283, 9.847354], [10.178467, 5.536612, 8.951948], [7.954553, 6.814029, 8.024312], [7.946582, 4.255062, 7.097606], [10.179496, 5.535642, 6.38178]]}, "relaxed_by_dft_angstrom": {"symbols": ["Mo", "Mo", "Mo", "Mo", "Mo", "Mo", "Mo", "Mo", "Mo", "Mo", "Mo", "Mo", "Mo", "Mo", "Mo", "Mo", "Mo", "Mo", "Mo", "Mo", "Mo", "Mo", "Mo", "Mo", "Mo", "Mo", "Mo", "Mo", "Mo", "Mo", "Mo", "Mo", "Mo", "Mo", "Mo", "Mo", "Mo", "Mo", "Mo", "Mo", "Mo", "Mo", "Mo", "Mo", "Mo", "Mo", "Mo", "Mo", "Zr", "Mo", "Mo", "Mo", "Mo", "Mo", "Mo", "Mo", "Mo", "Mo", "Mo", "Mo", "Mo", "Mo", "Mo", "Mo", "Mo", "Mo", "Mo", "Mo", "Mo", "Mo", "Mo", "Mo", "Mo", "Mo", "Mo", "Mo", "Mo", "Mo", "Mo", "Mo", "Mo", "Mo", "Mo", "Mo", "Mo", "Mo", "Mo", "Mo", "Mo", "Mo", "Mo", "Mo", "Mo", "Mo", "Mo", "Mo"], "cell": [[8.912657, 0.0, 0.0], [4.456328, 7.718587, 0.0], [-1.931076, 0.771859, 22.430559]], "positions": [[-0.900828, 1.541839, 17.299827], [1.321021, 2.805422, 18.551587], [3.60621, 4.06554, 19.26558], [-0.847607, 1.46355, 20.201964], [1.373264, 2.773571, 21.120495], [3.610471, 4.055759, 22.026062], [1.086412, 0.704189, 0.493561], [3.322115, 1.98149, 1.397134], [5.543031, 3.273424, 2.316806], [1.093577, 0.688598, 3.274834], [3.317544, 1.985425, 3.96468], [5.635172, 3.118855, 5.16326], [1.23421, 2.965505, 16.074565], [5.727915, 8.083464, 15.315934], [3.50127, 1.661251, 14.378058], [1.270108, 2.947386, 13.480985], [5.724878, 8.093211, 12.576921], [3.499831, 1.665129, 11.686401], [1.272362, 2.951157, 10.748617], [1.274683, 0.380441, 9.846185], [3.494961, 1.675478, 8.943549], [1.271549, 2.952206, 8.018002], [1.261771, 0.392323, 7.084804], [3.497284, 1.673164, 6.379915], [1.351205, 5.442858, 17.303712], [3.608862, 6.628432, 18.523911], [5.829256, 7.915624, 19.26429], [1.392742, 5.349815, 20.20227], [3.608512, 6.628542, 21.114427], [5.83463, 7.908606, 22.025266], [3.315352, 4.566208, 0.49393], [5.548552, 5.842213, 1.396461], [7.774408, 7.138411, 2.317972], [3.321609, 4.548131, 3.273657], [5.547297, 5.842623, 3.964443], [7.8621, 6.975301, 5.164604], [3.503416, 6.803739, 16.068919], [3.504831, 4.234706, 15.319132], [5.714464, 5.526868, 14.392575], [3.502873, 6.804682, 13.480298], [3.500831, 4.240739, 12.577734], [5.727152, 5.524091, 11.672682], [3.500497, 6.81019, 10.74747], [3.499993, 4.234811, 9.846031], [5.723197, 5.534327, 8.945195], [3.499521, 6.811283, 8.02236], [3.49063, 4.252761, 7.084412], [5.724174, 5.533804, 6.382014], [3.556086, 1.568308, 17.299253], [5.885888, 2.799732, 18.534872], [8.059394, 4.063844, 19.26152], [3.610929, 1.47973, 20.213086], [5.842287, 2.773446, 21.117162], [8.067253, 4.051007, 22.022619], [5.543909, 0.70453, 0.477489], [7.775771, 1.981765, 1.396147], [9.999344, 3.276795, 2.320668], [5.550012, 0.688313, 3.282921], [7.77564, 1.985539, 3.96452], [10.09038, 3.117485, 5.162792], [5.781868, 2.970454, 16.058101], [10.195012, 8.083689, 15.314007], [7.959819, 1.650846, 14.392019], [5.737158, 2.947927, 13.477364], [10.189049, 8.093361, 12.575848], [7.95677, 1.663973, 11.671558], [5.7279, 2.951033, 10.747161], [5.725569, 0.380397, 9.84646], [7.951954, 1.674024, 8.9471], [5.727861, 2.952156, 8.019568], [5.719107, 0.392257, 7.085878], [7.951448, 1.672798, 6.380864], [5.761112, 5.441994, 17.308837], [8.063623, 6.582046, 18.520525], [10.295463, 7.915166, 19.26267], [5.829819, 5.34635, 20.203138], [8.063996, 6.62259, 21.113682], [10.299605, 7.908417, 22.024057], [7.7715, 4.565381, 0.494506], [10.005174, 5.84328, 1.395299], [12.22403, 7.138522, 2.318687], [7.778356, 4.548373, 3.273077], [10.002827, 5.842162, 3.964835], [12.320212, 6.975477, 5.163036], [7.961059, 6.733824, 16.042365], [7.963506, 4.223096, 15.316468], [10.199864, 5.523326, 14.392208], [7.959729, 6.796136, 13.474121], [7.956679, 4.236562, 12.580632], [10.185814, 5.52373, 11.672139], [7.956542, 6.811347, 10.746254], [7.956538, 4.237912, 9.842542], [10.180406, 5.533994, 8.946766], [7.956319, 6.811985, 8.020153], [7.946978, 4.251314, 7.090979], [10.180353, 5.533653, 6.381479]]}}, {"cell": "Σ3(111) tilt boundary with one Zr", "site": "in place of one Mo, 0.4 Å from site 2, 10 neighbours at 2.74–3.15 Å and the next at 3.38", "energy_from_the_grain_eV": -0.6, "k_mesh": [5, 5, 2], "energy_eV": -476099.63510226016, "stress_GPa": [[1.1967, 0.0122, 0.1529], [0.0122, 1.21, -0.2954], [0.1529, -0.2954, 0.3174]], "total_site_moment_bohr_magnetons": 0.0, "start_made_by": "relaxation in the learned potential PET-OMat", "start_angstrom": {"symbols": ["Mo", "Mo", "Mo", "Mo", "Mo", "Mo", "Mo", "Mo", "Mo", "Mo", "Mo", "Mo", "Mo", "Mo", "Mo", "Mo", "Mo", "Mo", "Mo", "Mo", "Mo", "Mo", "Mo", "Mo", "Mo", "Mo", "Mo", "Mo", "Mo", "Mo", "Mo", "Mo", "Mo", "Mo", "Mo", "Mo", "Mo", "Mo", "Mo", "Mo", "Mo", "Mo", "Mo", "Mo", "Mo", "Mo", "Mo", "Mo", "Mo", "Mo", "Mo", "Mo", "Mo", "Mo", "Mo", "Mo", "Mo", "Mo", "Mo", "Mo", "Mo", "Mo", "Mo", "Mo", "Mo", "Mo", "Mo", "Mo", "Mo", "Mo", "Mo", "Mo", "Mo", "Mo", "Mo", "Mo", "Mo", "Mo", "Mo", "Mo", "Mo", "Zr", "Mo", "Mo", "Mo", "Mo", "Mo", "Mo", "Mo", "Mo", "Mo", "Mo", "Mo", "Mo", "Mo", "Mo"], "cell": [[8.912657, 0.0, 0.0], [4.456328, 7.718587, 0.0], [-1.931076, 0.771859, 22.430559]], "positions": [[-0.89666, 1.564577, 17.299926], [1.426029, 2.713345, 18.501403], [3.65035, 4.007628, 19.208632], [-0.800919, 1.419709, 20.153671], [1.422941, 2.715506, 21.077082], [3.653126, 3.992102, 21.988521], [1.131284, 0.647394, 0.441111], [3.363008, 1.931211, 1.364436], [5.561181, 3.205782, 2.290891], [1.15569, 0.646248, 3.208599], [3.361793, 1.92992, 3.973387], [5.596271, 3.067242, 5.179236], [1.23624, 2.993079, 16.077582], [5.697351, 8.132067, 15.36008], [3.460843, 1.712715, 14.433698], [1.237762, 2.990055, 13.503781], [5.689181, 8.143212, 12.607648], [3.461488, 1.7119, 11.698261], [1.235873, 2.99663, 10.774412], [1.229165, 0.420911, 9.861893], [3.45914, 1.718919, 8.966507], [1.241364, 2.994101, 8.05263], [1.215375, 0.429516, 7.109571], [3.456992, 1.720649, 6.405578], [1.330833, 5.422273, 17.299802], [3.660712, 6.568798, 18.504604], [5.878028, 7.866482, 19.208479], [1.429346, 5.283307, 20.154356], [3.64866, 6.575482, 21.080178], [5.884663, 7.857422, 21.988721], [3.360512, 4.508112, 0.443588], [5.61314, 5.774682, 1.37509], [7.816153, 7.110363, 2.287912], [3.367122, 4.480777, 3.219249], [5.482395, 5.857051, 3.971014], [7.871445, 7.042905, 5.174595], [3.462893, 6.853023, 16.080861], [3.469743, 4.274187, 15.359818], [5.68919, 5.571907, 14.435507], [3.465516, 6.849431, 13.503136], [3.462051, 4.2861, 12.607438], [5.689179, 5.57131, 11.698506], [3.461988, 6.857136, 10.768545], [3.462202, 4.29068, 9.861406], [5.685209, 5.579221, 8.963049], [3.460272, 6.858195, 8.010074], [3.45564, 4.309914, 7.107266], [5.720331, 5.55471, 6.378065], [3.559181, 1.564218, 17.299628], [5.882827, 2.719865, 18.504111], [8.106324, 4.007597, 19.209443], [3.65991, 1.419695, 20.152699], [5.87964, 2.712982, 21.078485], [8.115734, 3.992261, 21.988876], [5.590119, 0.64746, 0.438354], [7.820794, 1.954015, 1.378765], [10.072793, 3.204227, 2.293278], [5.574397, 0.648577, 3.20096], [7.813062, 1.788426, 3.963513], [10.135009, 3.074296, 5.179532], [5.69208, 2.991838, 16.07852], [10.154345, 8.132618, 15.359397], [7.917598, 1.712536, 14.434181], [5.693396, 2.990103, 13.503831], [10.146722, 8.143697, 12.607082], [7.917587, 1.711485, 11.69966], [5.688794, 2.996798, 10.773641], [5.694574, 0.421391, 9.861272], [7.914775, 1.719771, 8.965173], [5.681981, 2.994986, 8.049748], [5.697349, 0.429041, 7.105791], [7.918335, 1.76936, 6.396899], [5.788672, 5.421792, 17.298787], [8.104327, 6.568893, 18.504054], [10.334564, 7.866746, 19.197221], [5.886023, 5.280014, 20.177245], [8.109971, 6.575239, 21.079215], [10.340728, 7.853925, 21.989275], [7.81734, 4.507741, 0.443057], [10.028215, 5.774458, 1.376744], [12.274093, 7.077512, 2.222572], [7.82681, 4.492652, 3.545857], [10.160368, 5.866925, 3.969803], [12.315539, 6.985864, 5.10346], [7.921991, 6.853441, 16.079019], [7.925569, 4.273828, 15.360074], [10.145741, 5.571652, 14.434121], [7.92185, 6.849913, 13.503819], [7.917704, 4.285383, 12.608872], [10.146203, 5.571461, 11.698872], [7.918507, 6.858556, 10.772803], [7.917975, 4.284974, 9.871722], [10.143338, 5.57863, 8.963438], [7.917589, 6.864697, 8.04582], [7.909389, 4.299949, 7.138902], [10.105272, 5.547805, 6.383557]]}, "relaxed_by_dft_angstrom": {"symbols": ["Mo", "Mo", "Mo", "Mo", "Mo", "Mo", "Mo", "Mo", "Mo", "Mo", "Mo", "Mo", "Mo", "Mo", "Mo", "Mo", "Mo", "Mo", "Mo", "Mo", "Mo", "Mo", "Mo", "Mo", "Mo", "Mo", "Mo", "Mo", "Mo", "Mo", "Mo", "Mo", "Mo", "Mo", "Mo", "Mo", "Mo", "Mo", "Mo", "Mo", "Mo", "Mo", "Mo", "Mo", "Mo", "Mo", "Mo", "Mo", "Mo", "Mo", "Mo", "Mo", "Mo", "Mo", "Mo", "Mo", "Mo", "Mo", "Mo", "Mo", "Mo", "Mo", "Mo", "Mo", "Mo", "Mo", "Mo", "Mo", "Mo", "Mo", "Mo", "Mo", "Mo", "Mo", "Mo", "Mo", "Mo", "Mo", "Mo", "Mo", "Mo", "Zr", "Mo", "Mo", "Mo", "Mo", "Mo", "Mo", "Mo", "Mo", "Mo", "Mo", "Mo", "Mo", "Mo", "Mo"], "cell": [[8.912657, 0.0, 0.0], [4.456328, 7.718587, 0.0], [-1.931076, 0.771859, 22.430559]], "positions": [[-0.895333, 1.565133, 17.298965], [1.423753, 2.706942, 18.497259], [3.649553, 4.0002, 19.205011], [-0.803361, 1.413077, 20.145965], [1.424456, 2.708291, 21.074804], [3.652601, 3.982523, 21.98189], [1.13535, 0.64099, 0.439526], [3.363142, 1.923017, 1.356094], [5.563756, 3.193718, 2.286074], [1.15421, 0.6415, 3.19436], [3.366367, 1.920511, 3.962888], [5.59373, 3.073598, 5.18283], [1.238729, 2.996429, 16.075626], [5.698764, 8.134653, 15.36703], [3.460033, 1.716857, 14.431027], [1.238997, 2.993965, 13.507875], [5.686953, 8.147756, 12.610336], [3.46062, 1.71702, 11.699993], [1.235447, 3.003292, 10.778204], [1.222838, 0.427363, 9.865216], [3.457615, 1.725256, 8.961681], [1.243788, 3.002472, 8.061889], [1.212976, 0.43546, 7.106204], [3.45833, 1.725079, 6.40447], [1.330081, 5.423442, 17.294668], [3.665788, 6.56243, 18.503196], [5.879133, 7.86226, 19.208292], [1.429393, 5.279789, 20.145092], [3.64644, 6.569391, 21.072699], [5.886306, 7.85145, 21.981822], [3.361691, 4.497738, 0.441977], [5.616806, 5.765375, 1.366112], [7.819489, 7.101162, 2.284695], [3.365256, 4.470462, 3.200286], [5.467472, 5.851115, 3.968305], [7.872076, 7.034416, 5.189103], [3.458881, 6.856572, 16.08374], [3.472944, 4.276514, 15.36526], [5.689373, 5.576049, 14.4404], [3.466853, 6.85325, 13.504236], [3.461644, 4.292631, 12.609908], [5.690389, 5.576403, 11.703929], [3.459595, 6.864575, 10.774661], [3.460188, 4.301501, 9.86631], [5.680158, 5.587656, 8.97325], [3.458078, 6.867153, 7.99562], [3.455169, 4.316413, 7.103382], [5.733951, 5.559743, 6.387055], [3.557799, 1.565408, 17.295486], [5.88266, 2.722759, 18.502731], [8.107362, 4.001097, 19.207072], [3.661991, 1.412903, 20.143132], [5.880442, 2.703093, 21.073531], [8.118529, 3.983345, 21.982534], [5.58926, 0.64047, 0.436849], [7.821799, 1.955879, 1.376912], [10.074097, 3.19434, 2.290599], [5.577051, 0.640913, 3.187564], [7.817879, 1.765866, 3.965527], [10.142615, 3.076888, 5.182044], [5.6921, 2.987964, 16.078018], [10.156822, 8.13582, 15.357943], [7.919088, 1.716309, 14.436158], [5.692595, 2.995001, 13.506555], [10.146915, 8.148861, 12.610085], [7.91694, 1.718963, 11.704941], [5.6852, 3.002933, 10.77825], [5.697166, 0.427566, 9.863577], [7.914451, 1.72223, 8.97628], [5.677425, 3.005945, 8.060437], [5.699186, 0.434626, 7.106645], [7.915193, 1.795216, 6.410231], [5.789429, 5.420701, 17.305953], [8.09556, 6.560127, 18.501933], [10.334717, 7.860203, 19.180339], [5.885793, 5.27342, 20.171862], [8.113976, 6.569292, 21.073154], [10.341004, 7.84763, 21.979765], [7.817931, 4.501006, 0.449534], [10.023187, 5.763471, 1.370687], [12.276517, 7.069389, 2.201402], [7.822397, 4.492592, 3.603896], [10.180257, 5.857879, 3.968411], [12.312505, 6.989864, 5.04819], [7.928387, 6.858848, 16.079422], [7.92534, 4.277072, 15.363845], [10.146192, 5.574713, 14.434226], [7.92109, 6.854961, 13.507402], [7.915915, 4.290175, 12.612307], [10.143248, 5.576357, 11.704089], [7.917034, 6.867662, 10.779109], [7.916517, 4.29182, 9.876075], [10.146471, 5.586358, 8.973961], [7.913837, 6.874398, 8.061006], [7.908464, 4.308415, 7.175638], [10.086401, 5.553838, 6.396421]]}}, {"cell": "Σ3(111) tilt boundary with one Zr", "site": "in place of one Mo, 0.1 Å from site 4, 14 neighbours at 2.79–3.19 Å and the next at 4.45", "energy_from_the_grain_eV": 0.011, "k_mesh": [5, 5, 2], "energy_eV": -476099.02390134573, "stress_GPa": [[1.1377, -0.0131, -0.0508], [-0.0131, 1.121, -0.0435], [-0.0508, -0.0435, 0.2733]], "total_site_moment_bohr_magnetons": 0.0, "start_made_by": "relaxation in the learned potential PET-OMat", "start_angstrom": {"symbols": ["Mo", "Mo", "Mo", "Mo", "Mo", "Mo", "Mo", "Mo", "Mo", "Mo", "Mo", "Mo", "Mo", "Mo", "Mo", "Mo", "Mo", "Mo", "Mo", "Mo", "Mo", "Mo", "Mo", "Mo", "Mo", "Mo", "Mo", "Mo", "Mo", "Mo", "Mo", "Mo", "Mo", "Mo", "Mo", "Mo", "Mo", "Mo", "Mo", "Mo", "Mo", "Mo", "Mo", "Mo", "Mo", "Mo", "Mo", "Mo", "Mo", "Mo", "Mo", "Mo", "Mo", "Mo", "Mo", "Mo", "Mo", "Mo", "Mo", "Mo", "Mo", "Mo", "Mo", "Mo", "Mo", "Mo", "Mo", "Mo", "Mo", "Mo", "Mo", "Mo", "Mo", "Mo", "Mo", "Mo", "Mo", "Mo", "Mo", "Mo", "Zr", "Mo", "Mo", "Mo", "Mo", "Mo", "Mo", "Mo", "Mo", "Mo", "Mo", "Mo", "Mo", "Mo", "Mo", "Mo"], "cell": [[8.912657, 0.0, 0.0], [4.456328, 7.718587, 0.0], [-1.931076, 0.771859, 22.430559]], "positions": [[-0.904005, 1.561338, 17.300802], [1.348402, 2.701453, 18.496559], [3.570513, 3.998764, 19.204045], [-0.876772, 1.415156, 20.143231], [1.341479, 2.708166, 21.076434], [3.563831, 3.984089, 21.974218], [1.054942, 0.647499, 0.451957], [3.280039, 1.924179, 1.353746], [5.496576, 3.217702, 2.297701], [1.097628, 0.660882, 3.277255], [3.276732, 1.928401, 3.938461], [5.63879, 3.111175, 5.185878], [1.301611, 3.005344, 16.071891], [5.761068, 8.143898, 15.357115], [3.529114, 1.722052, 14.433371], [1.304525, 2.998252, 13.500582], [5.759457, 8.15205, 12.606683], [3.531322, 1.717962, 11.697147], [1.3043, 3.003004, 10.771487], [1.306098, 0.428705, 9.864015], [3.529837, 1.722144, 8.965964], [1.308295, 2.999679, 8.042397], [1.307143, 0.440356, 7.116513], [3.5289, 1.719982, 6.378414], [1.325936, 5.424564, 17.300421], [3.576021, 6.561758, 18.501579], [5.798774, 7.857703, 19.204008], [1.346905, 5.267185, 20.142742], [3.576984, 6.56335, 21.079076], [5.799984, 7.856423, 21.974388], [3.275417, 4.493931, 0.451641], [5.547862, 5.760892, 1.362445], [7.727569, 7.081216, 2.297409], [3.280881, 4.443794, 3.277106], [5.527305, 5.774199, 3.970904], [7.861977, 6.962097, 5.184885], [3.530868, 6.862555, 16.074827], [3.533436, 4.284366, 15.356729], [5.757164, 5.581387, 14.432414], [3.532522, 6.857588, 13.500747], [3.530672, 4.291645, 12.606673], [5.759641, 5.577069, 11.698799], [3.53293, 6.861966, 10.773348], [3.534186, 4.287777, 9.86396], [5.758539, 5.581244, 8.968012], [3.536786, 6.858813, 8.040632], [3.529084, 4.290285, 7.11733], [5.762, 5.576167, 6.396215], [3.555666, 1.561546, 17.300771], [5.804531, 2.70241, 18.501997], [8.027398, 3.998581, 19.203954], [3.57087, 1.415001, 20.143453], [5.797649, 2.71711, 21.079358], [8.036922, 3.983521, 21.974727], [5.497764, 0.646983, 0.451963], [7.735658, 1.970119, 1.35929], [9.960984, 3.215872, 2.298932], [5.465389, 0.661477, 3.274003], [7.730922, 1.958615, 3.970127], [10.082896, 3.112072, 5.192368], [5.758324, 3.003638, 16.075676], [10.217632, 8.143155, 15.357167], [7.985323, 1.72191, 14.432679], [5.760514, 2.997738, 13.502009], [10.214648, 8.152093, 12.606216], [7.98734, 1.718293, 11.698231], [5.761554, 3.002536, 10.7719], [5.76232, 0.428552, 9.862759], [7.985521, 1.72097, 8.965943], [5.76364, 2.998473, 8.040507], [5.746046, 0.44348, 7.107827], [7.990452, 1.714367, 6.391438], [5.782148, 5.422048, 17.300854], [8.032926, 6.561738, 18.501613], [10.255128, 7.858027, 19.222376], [5.803491, 5.271849, 20.153001], [8.018239, 6.563345, 21.079064], [10.257318, 7.847685, 21.950035], [7.732391, 4.502074, 0.468119], [9.924712, 5.761795, 1.359606], [12.187658, 7.07627, 2.324913], [7.737156, 4.494108, 3.262991], [9.933746, 5.77399, 3.968417], [12.335586, 6.953056, 5.261561], [7.985612, 6.862441, 16.075108], [7.98883, 4.284315, 15.356646], [10.213655, 5.582321, 14.432387], [7.988896, 6.857794, 13.501869], [7.986941, 4.292343, 12.606526], [10.21531, 5.577411, 11.698092], [7.989567, 6.861705, 10.77197], [7.990466, 4.287888, 9.862679], [10.214907, 5.582529, 8.965842], [7.993437, 6.860353, 8.040049], [7.985589, 4.296472, 7.111277], [10.220326, 5.576835, 6.39055]]}, "relaxed_by_dft_angstrom": {"symbols": ["Mo", "Mo", "Mo", "Mo", "Mo", "Mo", "Mo", "Mo", "Mo", "Mo", "Mo", "Mo", "Mo", "Mo", "Mo", "Mo", "Mo", "Mo", "Mo", "Mo", "Mo", "Mo", "Mo", "Mo", "Mo", "Mo", "Mo", "Mo", "Mo", "Mo", "Mo", "Mo", "Mo", "Mo", "Mo", "Mo", "Mo", "Mo", "Mo", "Mo", "Mo", "Mo", "Mo", "Mo", "Mo", "Mo", "Mo", "Mo", "Mo", "Mo", "Mo", "Mo", "Mo", "Mo", "Mo", "Mo", "Mo", "Mo", "Mo", "Mo", "Mo", "Mo", "Mo", "Mo", "Mo", "Mo", "Mo", "Mo", "Mo", "Mo", "Mo", "Mo", "Mo", "Mo", "Mo", "Mo", "Mo", "Mo", "Mo", "Mo", "Zr", "Mo", "Mo", "Mo", "Mo", "Mo", "Mo", "Mo", "Mo", "Mo", "Mo", "Mo", "Mo", "Mo", "Mo", "Mo"], "cell": [[8.912657, 0.0, 0.0], [4.456328, 7.718587, 0.0], [-1.931076, 0.771859, 22.430559]], "positions": [[-0.906354, 1.563282, 17.299773], [1.345273, 2.707265, 18.49746], [3.571517, 4.001432, 19.206887], [-0.877902, 1.417667, 20.139186], [1.343612, 2.709686, 21.071695], [3.560799, 3.984706, 21.971181], [1.051401, 0.648574, 0.447197], [3.282192, 1.926066, 1.356275], [5.497952, 3.222182, 2.298243], [1.094621, 0.667462, 3.272179], [3.273743, 1.931884, 3.933936], [5.633934, 3.111521, 5.190576], [1.302826, 2.998584, 16.071569], [5.759578, 8.13925, 15.357994], [3.531376, 1.719299, 14.432949], [1.304391, 2.995522, 13.501844], [5.761691, 8.149533, 12.608559], [3.533449, 1.716332, 11.700337], [1.307375, 3.000994, 10.77425], [1.309588, 0.427083, 9.86635], [3.530318, 1.718937, 8.965427], [1.309347, 2.998624, 8.045175], [1.304565, 0.434602, 7.124919], [3.530463, 1.718555, 6.366793], [1.32462, 5.427224, 17.301362], [3.572653, 6.564976, 18.500773], [5.800411, 7.862326, 19.205523], [1.345039, 5.270244, 20.138373], [3.581586, 6.563781, 21.08077], [5.798088, 7.860268, 21.972046], [3.273531, 4.497331, 0.44727], [5.551737, 5.761149, 1.357973], [7.724903, 7.079408, 2.298031], [3.278235, 4.448797, 3.272838], [5.522146, 5.77975, 3.970924], [7.860872, 6.971673, 5.188442], [3.532608, 6.857978, 16.072503], [3.531308, 4.279642, 15.359121], [5.759482, 5.578047, 14.431149], [3.532228, 6.854782, 13.503392], [3.533038, 4.289748, 12.608709], [5.761276, 5.57588, 11.701604], [3.534648, 6.860969, 10.776063], [3.537123, 4.285527, 9.866536], [5.757793, 5.57872, 8.971451], [3.537288, 6.857747, 8.046276], [3.528513, 4.287316, 7.126332], [5.762474, 5.573618, 6.396578], [3.554941, 1.563691, 17.299153], [5.802048, 2.705125, 18.50188], [8.029459, 4.001256, 19.20739], [3.568252, 1.417634, 20.139443], [5.799422, 2.722046, 21.078283], [8.038146, 3.983192, 21.970719], [5.497906, 0.647178, 0.447776], [7.735706, 1.975906, 1.351963], [9.954844, 3.220761, 2.299965], [5.462715, 0.667285, 3.274147], [7.728197, 1.954463, 3.959455], [10.083972, 3.113657, 5.200916], [5.75884, 2.999875, 16.073988], [10.215799, 8.138949, 15.361483], [7.987497, 1.719555, 14.432256], [5.761538, 2.994765, 13.503662], [10.217381, 8.149505, 12.608682], [7.990237, 1.716004, 11.700613], [5.763362, 3.000408, 10.77406], [5.763722, 0.427527, 9.866216], [7.985989, 1.717646, 8.966344], [5.766444, 2.995262, 8.042628], [5.750307, 0.435435, 7.113446], [7.993041, 1.71569, 6.38502], [5.780508, 5.423398, 17.302748], [8.03072, 6.564943, 18.500508], [10.25647, 7.860454, 19.232072], [5.801336, 5.27512, 20.156207], [8.01684, 6.563689, 21.078812], [10.256434, 7.849126, 21.932475], [7.731226, 4.503027, 0.471629], [9.921815, 5.762722, 1.351948], [12.187349, 7.075756, 2.322738], [7.736008, 4.500051, 3.266605], [9.936893, 5.782389, 3.959248], [12.327771, 6.962373, 5.2451], [7.985444, 6.857851, 16.072311], [7.988023, 4.279472, 15.360625], [10.21559, 5.578485, 14.432713], [7.989784, 6.85427, 13.503123], [7.989429, 4.290311, 12.607931], [10.218532, 5.575638, 11.700394], [7.992239, 6.861044, 10.773827], [7.992194, 4.286966, 9.865753], [10.215335, 5.579369, 8.966673], [7.997198, 6.859074, 8.041184], [7.983073, 4.292021, 7.127923], [10.219934, 5.570797, 6.384171]]}}, {"cell": "clean Σ5(310) tilt boundary", "k_mesh": [4, 3, 2], "energy_eV": -536478.7036538422, "stress_GPa": [[3.341, 0.0, -0.0], [0.0, 1.9473, -0.0], [-0.0, -0.0, 0.4191]], "total_site_moment_bohr_magnetons": 0.0, "start_made_by": "relaxation in the learned potential PET-OMat", "start_angstrom": {"symbols": ["Mo", "Mo", "Mo", "Mo", "Mo", "Mo", "Mo", "Mo", "Mo", "Mo", "Mo", "Mo", "Mo", "Mo", "Mo", "Mo", "Mo", "Mo", "Mo", "Mo", "Mo", "Mo", "Mo", "Mo", "Mo", "Mo", "Mo", "Mo", "Mo", "Mo", "Mo", "Mo", "Mo", "Mo", "Mo", "Mo", "Mo", "Mo", "Mo", "Mo", "Mo", "Mo", "Mo", "Mo", "Mo", "Mo", "Mo", "Mo", "Mo", "Mo", "Mo", "Mo", "Mo", "Mo", "Mo", "Mo", "Mo", "Mo", "Mo", "Mo", "Mo", "Mo", "Mo", "Mo", "Mo", "Mo", "Mo", "Mo", "Mo", "Mo", "Mo", "Mo", "Mo", "Mo", "Mo", "Mo", "Mo", "Mo", "Mo", "Mo", "Mo", "Mo", "Mo", "Mo", "Mo", "Mo", "Mo", "Mo", "Mo", "Mo", "Mo", "Mo", "Mo", "Mo", "Mo", "Mo", "Mo", "Mo", "Mo", "Mo", "Mo", "Mo", "Mo", "Mo", "Mo", "Mo", "Mo", "Mo"], "cell": [[9.4533, 0.0, 0.0], [0.0, 9.964653, 0.0], [0.0, 0.0, 18.447028]], "positions": [[1.595761, 3.231498, 14.533209], [3.253524, 1.236072, 15.439747], [3.229547, 4.246029, 16.446156], [1.664673, 2.236497, 17.459469], [0.089123, 0.262707, 18.42249], [3.229547, 3.235501, 0.988775], [1.677974, 1.263132, 1.995184], [1.595761, 4.250032, 2.901722], [3.5426, 2.213315, 4.105708], [1.96705, 0.285889, 13.329222], [2.338338, 3.231498, 12.125236], [0.680576, 1.236072, 11.218698], [3.855652, 4.246029, 10.212289], [2.269427, 2.236497, 9.198976], [0.693877, 0.262707, 8.235955], [3.855652, 3.235501, 7.222642], [2.256126, 1.263132, 6.216233], [2.338338, 4.250032, 5.309695], [3.171311, 8.213825, 14.533209], [4.829074, 6.218399, 15.439747], [4.805097, 9.228356, 16.446156], [3.240223, 7.218823, 17.459469], [1.664673, 5.245033, 18.42249], [4.805097, 8.217828, 0.988775], [3.253524, 6.245458, 1.995184], [3.171311, 9.232358, 2.901722], [5.11815, 7.195641, 4.105708], [3.5426, 5.268216, 13.329222], [3.913888, 8.213825, 12.125236], [2.256126, 6.218399, 11.218698], [5.431202, 9.228356, 10.212289], [3.844977, 7.218823, 9.198976], [2.269427, 5.245033, 8.235955], [5.431202, 8.217828, 7.222642], [3.831676, 6.245458, 6.216233], [3.913888, 9.232358, 5.309695], [4.746861, 3.231498, 14.533209], [6.404624, 1.236072, 15.439747], [6.380647, 4.246029, 16.446156], [4.815773, 2.236497, 17.459469], [3.240223, 0.262707, 18.42249], [6.380647, 3.235501, 0.988775], [4.829074, 1.263132, 1.995184], [4.746861, 4.250032, 2.901722], [6.6937, 2.213315, 4.105708], [5.11815, 0.285889, 13.329222], [5.489438, 3.231498, 12.125236], [3.831676, 1.236072, 11.218698], [7.006752, 4.246029, 10.212289], [5.420527, 2.236497, 9.198976], [3.844977, 0.262707, 8.235955], [7.006752, 3.235501, 7.222642], [5.407226, 1.263132, 6.216233], [5.489438, 4.250032, 5.309695], [6.322411, 8.213825, 14.533209], [7.980174, 6.218399, 15.439747], [7.956197, 9.228356, 16.446156], [6.391323, 7.218823, 17.459469], [4.815773, 5.245033, 18.42249], [7.956197, 8.217828, 0.988775], [6.404624, 6.245458, 1.995184], [6.322411, 9.232358, 2.901722], [8.26925, 7.195641, 4.105708], [6.6937, 5.268216, 13.329222], [7.064988, 8.213825, 12.125236], [5.407226, 6.218399, 11.218698], [8.582302, 9.228356, 10.212289], [6.996077, 7.218823, 9.198976], [5.420527, 5.245033, 8.235955], [8.582302, 8.217828, 7.222642], [6.982776, 6.245458, 6.216233], [7.064988, 9.232358, 5.309695], [7.897961, 3.231498, 14.533209], [0.102424, 1.236072, 15.439747], [0.078447, 4.246029, 16.446156], [7.966873, 2.236497, 17.459469], [6.391323, 0.262707, 18.42249], [0.078447, 3.235501, 0.988775], [7.980174, 1.263132, 1.995184], [7.897961, 4.250032, 2.901722], [0.3915, 2.213315, 4.105708], [8.26925, 0.285889, 13.329222], [8.640538, 3.231498, 12.125236], [6.982776, 1.236072, 11.218698], [0.704552, 4.246029, 10.212289], [8.571627, 2.236497, 9.198976], [6.996077, 0.262707, 8.235955], [0.704552, 3.235501, 7.222642], [8.558326, 1.263132, 6.216233], [8.640538, 4.250032, 5.309695], [0.020211, 8.213825, 14.533209], [1.677974, 6.218399, 15.439747], [1.653997, 9.228356, 16.446156], [0.089123, 7.218823, 17.459469], [7.966873, 5.245033, 18.42249], [1.653997, 8.217828, 0.988775], [0.102424, 6.245458, 1.995184], [0.020211, 9.232358, 2.901722], [1.96705, 7.195641, 4.105708], [0.3915, 5.268216, 13.329222], [0.762788, 8.213825, 12.125236], [8.558326, 6.218399, 11.218698], [2.280102, 9.228356, 10.212289], [0.693877, 7.218823, 9.198976], [8.571627, 5.245033, 8.235955], [2.280102, 8.217828, 7.222642], [0.680576, 6.245458, 6.216233], [0.762788, 9.232358, 5.309695]]}, "relaxed_by_dft_angstrom": {"symbols": ["Mo", "Mo", "Mo", "Mo", "Mo", "Mo", "Mo", "Mo", "Mo", "Mo", "Mo", "Mo", "Mo", "Mo", "Mo", "Mo", "Mo", "Mo", "Mo", "Mo", "Mo", "Mo", "Mo", "Mo", "Mo", "Mo", "Mo", "Mo", "Mo", "Mo", "Mo", "Mo", "Mo", "Mo", "Mo", "Mo", "Mo", "Mo", "Mo", "Mo", "Mo", "Mo", "Mo", "Mo", "Mo", "Mo", "Mo", "Mo", "Mo", "Mo", "Mo", "Mo", "Mo", "Mo", "Mo", "Mo", "Mo", "Mo", "Mo", "Mo", "Mo", "Mo", "Mo", "Mo", "Mo", "Mo", "Mo", "Mo", "Mo", "Mo", "Mo", "Mo", "Mo", "Mo", "Mo", "Mo", "Mo", "Mo", "Mo", "Mo", "Mo", "Mo", "Mo", "Mo", "Mo", "Mo", "Mo", "Mo", "Mo", "Mo", "Mo", "Mo", "Mo", "Mo", "Mo", "Mo", "Mo", "Mo", "Mo", "Mo", "Mo", "Mo", "Mo", "Mo", "Mo", "Mo", "Mo", "Mo"], "cell": [[9.4533, 0.0, 0.0], [0.0, 9.964653, 0.0], [0.0, 0.0, 18.447028]], "positions": [[1.545399, 3.231397, 14.525687], [3.215386, 1.236383, 15.444027], [3.210681, 4.246553, 16.451432], [1.638104, 2.239576, 17.453276], [0.062554, 0.259628, 18.428683], [3.210681, 3.234977, 0.983498], [1.639836, 1.262821, 1.990903], [1.545399, 4.250133, 2.909244], [3.5426, 2.216938, 4.105708], [1.96705, 0.282266, 13.329222], [2.388701, 3.231397, 12.132758], [0.718713, 1.236383, 11.214417], [3.874518, 4.246553, 10.207012], [2.295996, 2.239576, 9.205169], [0.720446, 0.259628, 8.229762], [3.874518, 3.234977, 7.227918], [2.294263, 1.262821, 6.220513], [2.388701, 4.250133, 5.302173], [3.120949, 8.213724, 14.525687], [4.790936, 6.218709, 15.444027], [4.786231, 9.22888, 16.451432], [3.213654, 7.221902, 17.453276], [1.638104, 5.241955, 18.428683], [4.786231, 8.217304, 0.983498], [3.215386, 6.245147, 1.990903], [3.120949, 9.23246, 2.909244], [5.11815, 7.199264, 4.105708], [3.5426, 5.264593, 13.329222], [3.964251, 8.213724, 12.132758], [2.294263, 6.218709, 11.214417], [5.450068, 9.22888, 10.207012], [3.871546, 7.221902, 9.205169], [2.295996, 5.241955, 8.229762], [5.450068, 8.217304, 7.227918], [3.869813, 6.245147, 6.220513], [3.964251, 9.23246, 5.302173], [4.696499, 3.231397, 14.525687], [6.366486, 1.236383, 15.444027], [6.361781, 4.246553, 16.451432], [4.789204, 2.239576, 17.453276], [3.213654, 0.259628, 18.428683], [6.361781, 3.234977, 0.983498], [4.790936, 1.262821, 1.990903], [4.696499, 4.250133, 2.909244], [6.6937, 2.216938, 4.105708], [5.11815, 0.282266, 13.329222], [5.539801, 3.231397, 12.132758], [3.869813, 1.236383, 11.214417], [7.025618, 4.246553, 10.207012], [5.447096, 2.239576, 9.205169], [3.871546, 0.259628, 8.229762], [7.025618, 3.234977, 7.227918], [5.445363, 1.262821, 6.220513], [5.539801, 4.250133, 5.302173], [6.272049, 8.213724, 14.525687], [7.942036, 6.218709, 15.444027], [7.937331, 9.22888, 16.451432], [6.364754, 7.221902, 17.453276], [4.789204, 5.241955, 18.428683], [7.937331, 8.217304, 0.983498], [6.366486, 6.245147, 1.990903], [6.272049, 9.23246, 2.909244], [8.26925, 7.199264, 4.105708], [6.6937, 5.264593, 13.329222], [7.115351, 8.213724, 12.132758], [5.445363, 6.218709, 11.214417], [8.601168, 9.22888, 10.207012], [7.022646, 7.221902, 9.205169], [5.447096, 5.241955, 8.229762], [8.601168, 8.217304, 7.227918], [7.020913, 6.245147, 6.220513], [7.115351, 9.23246, 5.302173], [7.847599, 3.231397, 14.525687], [0.064286, 1.236383, 15.444027], [0.059581, 4.246553, 16.451432], [7.940304, 2.239576, 17.453276], [6.364754, 0.259628, 18.428683], [0.059581, 3.234977, 0.983498], [7.942036, 1.262821, 1.990903], [7.847599, 4.250133, 2.909244], [0.3915, 2.216938, 4.105708], [8.26925, 0.282266, 13.329222], [8.690901, 3.231397, 12.132758], [7.020913, 1.236383, 11.214417], [0.723418, 4.246553, 10.207012], [8.598196, 2.239576, 9.205169], [7.022646, 0.259628, 8.229762], [0.723418, 3.234977, 7.227918], [8.596463, 1.262821, 6.220513], [8.690901, 4.250133, 5.302173], [-0.030151, 8.213724, 14.525687], [1.639836, 6.218709, 15.444027], [1.635131, 9.22888, 16.451432], [0.062554, 7.221902, 17.453276], [7.940304, 5.241955, 18.428683], [1.635131, 8.217304, 0.983498], [0.064286, 6.245147, 1.990903], [-0.030151, 9.23246, 2.909244], [1.96705, 7.199264, 4.105708], [0.3915, 5.264593, 13.329222], [0.813151, 8.213724, 12.132758], [8.596463, 6.218709, 11.214417], [2.298968, 9.22888, 10.207012], [0.720446, 7.221902, 9.205169], [8.598196, 5.241955, 8.229762], [2.298968, 8.217304, 7.227918], [0.718713, 6.245147, 6.220513], [0.813151, 9.23246, 5.302173]]}}, {"cell": "Σ5(310) tilt boundary with one Zr", "site": "in place of one Mo, 0.1 Å from site 1, 14 neighbours at 2.70–3.34 Å and the next at 4.11", "energy_from_the_grain_eV": -0.452, "k_mesh": [4, 3, 2], "energy_eV": -535706.6872202263, "stress_GPa": [[2.7135, -0.0, 0.0637], [-0.0, 1.3227, -0.0], [0.0637, -0.0, -0.5364]], "total_site_moment_bohr_magnetons": 0.0, "start_made_by": "relaxation in the learned potential PET-OMat", "start_angstrom": {"symbols": ["Mo", "Mo", "Mo", "Mo", "Mo", "Mo", "Mo", "Mo", "Mo", "Mo", "Mo", "Mo", "Mo", "Mo", "Mo", "Mo", "Mo", "Mo", "Mo", "Mo", "Mo", "Mo", "Mo", "Mo", "Mo", "Mo", "Mo", "Mo", "Mo", "Mo", "Mo", "Mo", "Mo", "Mo", "Mo", "Mo", "Mo", "Mo", "Mo", "Mo", "Mo", "Mo", "Mo", "Mo", "Zr", "Mo", "Mo", "Mo", "Mo", "Mo", "Mo", "Mo", "Mo", "Mo", "Mo", "Mo", "Mo", "Mo", "Mo", "Mo", "Mo", "Mo", "Mo", "Mo", "Mo", "Mo", "Mo", "Mo", "Mo", "Mo", "Mo", "Mo", "Mo", "Mo", "Mo", "Mo", "Mo", "Mo", "Mo", "Mo", "Mo", "Mo", "Mo", "Mo", "Mo", "Mo", "Mo", "Mo", "Mo", "Mo", "Mo", "Mo", "Mo", "Mo", "Mo", "Mo", "Mo", "Mo", "Mo", "Mo", "Mo", "Mo", "Mo", "Mo", "Mo", "Mo", "Mo", "Mo"], "cell": [[9.4533, 0.0, 0.0], [0.0, 9.964653, 0.0], [0.0, 0.0, 18.447028]], "positions": [[1.550393, 3.236612, 14.528887], [3.220028, 1.240342, 15.447368], [3.216435, 4.252558, 16.453106], [1.647335, 2.244833, 17.451787], [0.067043, 0.266049, 18.426951], [3.221875, 3.240493, 0.983185], [1.646052, 1.268844, 1.99284], [1.556355, 4.255701, 2.911602], [3.521552, 2.223202, 4.103205], [1.968191, 0.288131, 13.334997], [2.385991, 3.236612, 12.141108], [0.716354, 1.240342, 11.222626], [3.870402, 4.253982, 10.21992], [2.289049, 2.244833, 9.218208], [0.717548, 0.263299, 8.235539], [3.856094, 3.247142, 7.250987], [2.29033, 1.268844, 6.230126], [2.380028, 4.255701, 5.311364], [3.124861, 8.218557, 14.532504], [4.79532, 6.223238, 15.445742], [4.790512, 9.232117, 16.452064], [3.220284, 7.225512, 17.457049], [1.648237, 5.248406, 18.428667], [4.792151, 8.207721, 0.979793], [3.221724, 6.24306, 1.997191], [3.126659, 9.227859, 2.915144], [5.11478, 7.199038, 4.107916], [3.542679, 5.271175, 13.334669], [3.960449, 8.218483, 12.139305], [2.290539, 6.223319, 11.224493], [5.447295, 9.232357, 10.221292], [3.865121, 7.228572, 9.215454], [2.288147, 5.248406, 8.241328], [5.442618, 8.208772, 7.24754], [3.864787, 6.253009, 6.232937], [3.967322, 9.241263, 5.308377], [4.697689, 3.236619, 14.528411], [6.371612, 1.241328, 15.438782], [6.367024, 4.251822, 16.449834], [4.797349, 2.246303, 17.443063], [3.218836, 0.263299, 18.434456], [6.372938, 3.237602, 0.974056], [4.777309, 1.243928, 1.953085], [4.699686, 4.252527, 2.917715], [6.694841, 2.117763, 4.111483], [5.117887, 0.285101, 13.334019], [5.538423, 3.237859, 12.146544], [3.865173, 1.241146, 11.226201], [7.022657, 4.251822, 10.22016], [5.442992, 2.25069, 9.240432], [3.869341, 0.266049, 8.243044], [7.016743, 3.237602, 7.24891], [5.410733, 1.252965, 6.326743], [5.482498, 4.295798, 5.344615], [6.274943, 8.216927, 14.529001], [7.948734, 6.224873, 15.442336], [7.942387, 9.232357, 16.448702], [6.371283, 7.221988, 17.451887], [4.796636, 5.243428, 18.427612], [7.947064, 8.208772, 0.975426], [6.369663, 6.242014, 1.990773], [6.288767, 9.202201, 2.895548], [8.274903, 7.199038, 4.115051], [6.694841, 5.271825, 13.334997], [7.11474, 8.216927, 12.140994], [5.440949, 6.224873, 11.227658], [8.59917, 9.232117, 10.21793], [7.018401, 7.221988, 9.218108], [5.441143, 5.246292, 8.252564], [8.597531, 8.207721, 7.243173], [7.020019, 6.242014, 6.232192], [7.100916, 9.202201, 5.327419], [7.85126, 3.237859, 14.523451], [0.07121, 1.241146, 15.443793], [0.065979, 4.253982, 16.450074], [7.946692, 2.25069, 17.429563], [6.365139, 0.256847, 18.412075], [0.080287, 3.247142, 0.971979], [7.97895, 1.252965, 1.896223], [7.907186, 4.295798, 2.878352], [0.41483, 2.223202, 4.119762], [8.271796, 0.285101, 13.335976], [8.691994, 3.236619, 12.141584], [7.018071, 1.241328, 11.231212], [0.719947, 4.252558, 10.216888], [8.592335, 2.246303, 9.226932], [7.024545, 0.256847, 8.25792], [0.714507, 3.240493, 7.239781], [8.612374, 1.243928, 6.26988], [8.689997, 4.252527, 5.305251], [-0.024065, 8.218483, 14.53069], [1.645844, 6.223319, 15.445501], [1.641859, 9.231589, 16.446934], [0.071263, 7.228572, 17.454541], [7.94854, 5.246292, 18.417431], [1.643816, 8.228502, 0.985724], [0.071596, 6.253009, 1.990029], [-0.030939, 9.241263, 2.91459], [1.968191, 7.203369, 4.111483], [0.393703, 5.271175, 13.335326], [0.811523, 8.218557, 12.137491], [8.594363, 6.223238, 11.224251], [2.294523, 9.231589, 10.22306], [0.7161, 7.225512, 9.212946], [8.593048, 5.243428, 8.242383], [2.292565, 8.228502, 7.237242], [0.714658, 6.24306, 6.225775], [0.809725, 9.227859, 5.307823]]}, "relaxed_by_dft_angstrom": {"symbols": ["Mo", "Mo", "Mo", "Mo", "Mo", "Mo", "Mo", "Mo", "Mo", "Mo", "Mo", "Mo", "Mo", "Mo", "Mo", "Mo", "Mo", "Mo", "Mo", "Mo", "Mo", "Mo", "Mo", "Mo", "Mo", "Mo", "Mo", "Mo", "Mo", "Mo", "Mo", "Mo", "Mo", "Mo", "Mo", "Mo", "Mo", "Mo", "Mo", "Mo", "Mo", "Mo", "Mo", "Mo", "Zr", "Mo", "Mo", "Mo", "Mo", "Mo", "Mo", "Mo", "Mo", "Mo", "Mo", "Mo", "Mo", "Mo", "Mo", "Mo", "Mo", "Mo", "Mo", "Mo", "Mo", "Mo", "Mo", "Mo", "Mo", "Mo", "Mo", "Mo", "Mo", "Mo", "Mo", "Mo", "Mo", "Mo", "Mo", "Mo", "Mo", "Mo", "Mo", "Mo", "Mo", "Mo", "Mo", "Mo", "Mo", "Mo", "Mo", "Mo", "Mo", "Mo", "Mo", "Mo", "Mo", "Mo", "Mo", "Mo", "Mo", "Mo", "Mo", "Mo", "Mo", "Mo", "Mo", "Mo"], "cell": [[9.4533, 0.0, 0.0], [0.0, 9.964653, 0.0], [0.0, 0.0, 18.447028]], "positions": [[1.544891, 3.237399, 14.52437], [3.219714, 1.239141, 15.448274], [3.210187, 4.251515, 16.450485], [1.640346, 2.245143, 17.448427], [0.060177, 0.267046, 18.42663], [3.213741, 3.239595, 0.981112], [1.642327, 1.269955, 1.989665], [1.549637, 4.254879, 2.913787], [3.51568, 2.218514, 4.101279], [1.968191, 0.287247, 13.334997], [2.391492, 3.237399, 12.145624], [0.716669, 1.239141, 11.221721], [3.875285, 4.252953, 10.221767], [2.296036, 2.245143, 9.221567], [0.723998, 0.263465, 8.237205], [3.866801, 3.246097, 7.248866], [2.294056, 1.269955, 6.233302], [2.386746, 4.254879, 5.309179], [3.117749, 8.218431, 14.530831], [4.79472, 6.221868, 15.446387], [4.785246, 9.231241, 16.449249], [3.213856, 7.223677, 17.456599], [1.64104, 5.246114, 18.430078], [4.786035, 8.204355, 0.979541], [3.220101, 6.242822, 1.99442], [3.119643, 9.228034, 2.914539], [5.109676, 7.207519, 4.104268], [3.543503, 5.274452, 13.335832], [3.968226, 8.219064, 12.142758], [2.29114, 6.222581, 11.22548], [5.45341, 9.231572, 10.223272], [3.873685, 7.227595, 9.215173], [2.295343, 5.246114, 8.239917], [5.450109, 8.208189, 7.244429], [3.867069, 6.25146, 6.232869], [3.973937, 9.251476, 5.301968], [4.692514, 3.237143, 14.52419], [6.370984, 1.24087, 15.439099], [6.36153, 4.251113, 16.446659], [4.792746, 2.245718, 17.442078], [3.212385, 0.263465, 18.432789], [6.364621, 3.235576, 0.974823], [4.775688, 1.24409, 1.951057], [4.69831, 4.249719, 2.918322], [6.694841, 2.12854, 4.111483], [5.11806, 0.285514, 13.333351], [5.541825, 3.239122, 12.147387], [3.864636, 1.239704, 11.225374], [7.028153, 4.251113, 10.223335], [5.449574, 2.250167, 9.240723], [3.876206, 0.267046, 8.243365], [7.025062, 3.235576, 7.248144], [5.417128, 1.251263, 6.327853], [5.479941, 4.305294, 5.346386], [6.268603, 8.216448, 14.52715], [7.948168, 6.224456, 15.440981], [7.936273, 9.231572, 16.446722], [6.364926, 7.219823, 17.451264], [4.791458, 5.242269, 18.426361], [7.939574, 8.208189, 0.978538], [6.366569, 6.24224, 1.993853], [6.275431, 9.20487, 2.894341], [8.280007, 7.207519, 4.118698], [6.694841, 5.270291, 13.334997], [7.121079, 8.216448, 12.142844], [5.441515, 6.224456, 11.229013], [8.604436, 9.231241, 10.220745], [7.024757, 7.219823, 9.218731], [5.44638, 5.246733, 8.25518], [8.603648, 8.204355, 7.243425], [7.023114, 6.24224, 6.229113], [7.114251, 9.20487, 5.328625], [7.847858, 3.239122, 14.522607], [0.071747, 1.239704, 15.44462], [0.061098, 4.252953, 16.448227], [7.940109, 2.250167, 17.429272], [6.358805, 0.253278, 18.41016], [0.069582, 3.246097, 0.9741], [7.972555, 1.251263, 1.895114], [7.909742, 4.305294, 2.87658], [0.420703, 2.218514, 4.121688], [8.271623, 0.285514, 13.336643], [8.697169, 3.237143, 12.145804], [7.018699, 1.24087, 11.230896], [0.726196, 4.251515, 10.21951], [8.596937, 2.245718, 9.227917], [7.030878, 0.253278, 8.259834], [0.722642, 3.239595, 7.241854], [8.613995, 1.24409, 6.27191], [8.691373, 4.249719, 5.304644], [-0.031843, 8.219064, 14.527237], [1.645243, 6.222581, 15.444514], [1.636358, 9.233036, 16.445761], [0.062697, 7.227595, 17.454821], [7.943303, 5.246733, 18.414815], [1.63455, 8.225811, 0.987324], [0.069314, 6.25146, 1.990097], [-0.037554, 9.251476, 2.920999], [1.968191, 7.201922, 4.111483], [0.39288, 5.274452, 13.334163], [0.818633, 8.218431, 12.139163], [8.594963, 6.221868, 11.223607], [2.300025, 9.233036, 10.224233], [0.722527, 7.223677, 9.213396], [8.598225, 5.242269, 8.243634], [2.301833, 8.225811, 7.235642], [0.716282, 6.242822, 6.228546], [0.816739, 9.228034, 5.308428]]}}, {"cell": "Σ5(310) tilt boundary with one Zr", "site": "in place of one Mo, 0.2 Å from site 2, with like sites only 2.54 Å apart, 13 neighbours at 2.58–3.26 Å and the next at 3.74", "energy_from_the_grain_eV": -0.1, "k_mesh": [4, 3, 2], "energy_eV": -535706.3376175979, "stress_GPa": [[2.7559, -0.1905, -0.09], [-0.1905, 1.2768, 0.34], [-0.09, 0.34, -0.472]], "total_site_moment_bohr_magnetons": 0.0, "start_made_by": "relaxation in the learned potential PET-OMat", "start_angstrom": {"symbols": ["Mo", "Mo", "Mo", "Mo", "Mo", "Mo", "Mo", "Mo", "Mo", "Mo", "Mo", "Mo", "Mo", "Mo", "Mo", "Mo", "Mo", "Mo", "Mo", "Mo", "Mo", "Mo", "Mo", "Mo", "Mo", "Mo", "Mo", "Mo", "Mo", "Mo", "Mo", "Mo", "Mo", "Mo", "Mo", "Mo", "Mo", "Mo", "Mo", "Mo", "Mo", "Mo", "Mo", "Mo", "Mo", "Mo", "Mo", "Mo", "Mo", "Mo", "Mo", "Mo", "Mo", "Mo", "Mo", "Mo", "Mo", "Mo", "Mo", "Mo", "Mo", "Zr", "Mo", "Mo", "Mo", "Mo", "Mo", "Mo", "Mo", "Mo", "Mo", "Mo", "Mo", "Mo", "Mo", "Mo", "Mo", "Mo", "Mo", "Mo", "Mo", "Mo", "Mo", "Mo", "Mo", "Mo", "Mo", "Mo", "Mo", "Mo", "Mo", "Mo", "Mo", "Mo", "Mo", "Mo", "Mo", "Mo", "Mo", "Mo", "Mo", "Mo", "Mo", "Mo", "Mo", "Mo", "Mo", "Mo"], "cell": [[9.4533, 0.0, 0.0], [0.0, 9.964653, 0.0], [0.0, 0.0, 18.447028]], "positions": [[1.546166, 3.244128, 14.525676], [3.213604, 1.254403, 15.436368], [3.209324, 4.269964, 16.451559], [1.634532, 2.263408, 17.44336], [0.058144, 0.284302, 18.42135], [3.212911, 3.255709, 0.976752], [1.630382, 1.289946, 1.977611], [1.547857, 4.263555, 2.912326], [3.563013, 2.195529, 4.106694], [1.968267, 0.286042, 13.330887], [2.394527, 3.224671, 12.13887], [0.722001, 1.227016, 11.218576], [3.879644, 4.230576, 10.214923], [2.302746, 2.222123, 9.209511], [0.729622, 0.244452, 8.239091], [3.88065, 3.205678, 7.234951], [2.305927, 1.238266, 6.216839], [2.396845, 4.225222, 5.30558], [3.123011, 8.227781, 14.53393], [4.789973, 6.235968, 15.442607], [4.783159, 9.251568, 16.443357], [3.21189, 7.244563, 17.45874], [1.632254, 5.274869, 18.423928], [4.760779, 8.234759, 0.960401], [3.214613, 6.26015, 1.993897], [3.07101, 9.250577, 2.925684], [5.089024, 7.094845, 4.168156], [3.541916, 5.271482, 13.33538], [3.969356, 8.207231, 12.144788], [2.294676, 6.209047, 11.217801], [5.455088, 9.216898, 10.221575], [3.875941, 7.203827, 9.223919], [2.301771, 5.219047, 8.239647], [5.444455, 8.186208, 7.265325], [3.871261, 6.213313, 6.247725], [3.956089, 9.180003, 5.324053], [4.695969, 3.248845, 14.51995], [6.365122, 1.25337, 15.441647], [6.361555, 4.269364, 16.446764], [4.78721, 2.269182, 17.423119], [3.199815, 0.279857, 18.414512], [6.36751, 3.277738, 0.970072], [4.741803, 1.354842, 1.907346], [4.699218, 4.266661, 2.916543], [6.724576, 2.273042, 4.118674], [5.118841, 0.287446, 13.33032], [5.544494, 3.224201, 12.135944], [3.871353, 1.22718, 11.217627], [7.032554, 4.230748, 10.215003], [5.453608, 2.219682, 9.207326], [3.879436, 0.240644, 8.237082], [7.033686, 3.208094, 7.237488], [5.458878, 1.228846, 6.203547], [5.53419, 4.224759, 5.319533], [6.273282, 8.228558, 14.529034], [7.939676, 6.236202, 15.443159], [7.932944, 9.253426, 16.443982], [6.362075, 7.245188, 17.449818], [4.78689, 5.262924, 18.427027], [7.948021, 8.237747, 0.961242], [6.366442, 6.27604, 1.988153], [6.207514, 9.348135, 3.03086], [8.283159, 7.200269, 4.122783], [6.695234, 5.268601, 13.332338], [7.121551, 8.205856, 12.142909], [5.444958, 6.208557, 11.223043], [8.608251, 9.216124, 10.220194], [7.028489, 7.201358, 9.225556], [5.454233, 5.215383, 8.245546], [8.612121, 8.192198, 7.258725], [7.026397, 6.204109, 6.240331], [7.143621, 9.166748, 5.43622], [7.849404, 3.246752, 14.522979], [0.061937, 1.253881, 15.437974], [0.059115, 4.271141, 16.450935], [7.939468, 2.267601, 17.436064], [6.359116, 0.280732, 18.432112], [0.063579, 3.262386, 0.978847], [7.965616, 1.336234, 1.954876], [7.85433, 4.288741, 2.91103], [0.408684, 2.216889, 4.110398], [8.272395, 0.283961, 13.330586], [8.696996, 3.222547, 12.137693], [7.023505, 1.22843, 11.224755], [0.729911, 4.230257, 10.213056], [8.604841, 2.223142, 9.212092], [7.028562, 0.246889, 8.258792], [0.731374, 3.214524, 7.231933], [8.612236, 1.248096, 6.228274], [8.69939, 4.240994, 5.310753], [-0.027127, 8.225745, 14.536839], [1.639349, 6.233864, 15.431404], [1.631362, 9.247561, 16.452219], [0.055715, 7.247017, 17.465582], [7.934452, 5.264556, 18.426615], [1.630571, 8.240746, 0.988205], [0.066243, 6.266783, 1.994178], [-0.0319, 9.257073, 2.908474], [1.966437, 7.187266, 4.113164], [0.39302, 5.268019, 13.333803], [0.820176, 8.206522, 12.1462], [8.597955, 6.208173, 11.222669], [2.304576, 9.216404, 10.218007], [0.730622, 7.20281, 9.225642], [8.605751, 5.221397, 8.2414], [2.298623, 8.196693, 7.242423], [0.726119, 6.223877, 6.233633], [0.81426, 9.212061, 5.313256]]}, "relaxed_by_dft_angstrom": {"symbols": ["Mo", "Mo", "Mo", "Mo", "Mo", "Mo", "Mo", "Mo", "Mo", "Mo", "Mo", "Mo", "Mo", "Mo", "Mo", "Mo", "Mo", "Mo", "Mo", "Mo", "Mo", "Mo", "Mo", "Mo", "Mo", "Mo", "Mo", "Mo", "Mo", "Mo", "Mo", "Mo", "Mo", "Mo", "Mo", "Mo", "Mo", "Mo", "Mo", "Mo", "Mo", "Mo", "Mo", "Mo", "Mo", "Mo", "Mo", "Mo", "Mo", "Mo", "Mo", "Mo", "Mo", "Mo", "Mo", "Mo", "Mo", "Mo", "Mo", "Mo", "Mo", "Zr", "Mo", "Mo", "Mo", "Mo", "Mo", "Mo", "Mo", "Mo", "Mo", "Mo", "Mo", "Mo", "Mo", "Mo", "Mo", "Mo", "Mo", "Mo", "Mo", "Mo", "Mo", "Mo", "Mo", "Mo", "Mo", "Mo", "Mo", "Mo", "Mo", "Mo", "Mo", "Mo", "Mo", "Mo", "Mo", "Mo", "Mo", "Mo", "Mo", "Mo", "Mo", "Mo", "Mo", "Mo", "Mo", "Mo"], "cell": [[9.4533, 0.0, 0.0], [0.0, 9.964653, 0.0], [0.0, 0.0, 18.447028]], "positions": [[1.542169, 3.243295, 14.521702], [3.213097, 1.25655, 15.436725], [3.205491, 4.271732, 16.448868], [1.631893, 2.26153, 17.441868], [0.055673, 0.28176, 18.419193], [3.207562, 3.254921, 0.972827], [1.633648, 1.289907, 1.975088], [1.549939, 4.255417, 2.910391], [3.584606, 2.184043, 4.104607], [1.966441, 0.29033, 13.327865], [2.394208, 3.228944, 12.139605], [0.718824, 1.226836, 11.219149], [3.882532, 4.23018, 10.216487], [2.306336, 2.220468, 9.210707], [0.731563, 0.244031, 8.242466], [3.886683, 3.205592, 7.232346], [2.30767, 1.235726, 6.220003], [2.407222, 4.226738, 5.297574], [3.120608, 8.231926, 14.534377], [4.791589, 6.238731, 15.442877], [4.777299, 9.252199, 16.439357], [3.209114, 7.245588, 17.45888], [1.629384, 5.274989, 18.422657], [4.749712, 8.237243, 0.961443], [3.211351, 6.256522, 1.993353], [3.058098, 9.249047, 2.935749], [5.085105, 7.106893, 4.180094], [3.537953, 5.274243, 13.334636], [3.975953, 8.203734, 12.149023], [2.294346, 6.206066, 11.215273], [5.457353, 9.217315, 10.223735], [3.878215, 7.203845, 9.224612], [2.303181, 5.216477, 8.242257], [5.449576, 8.19009, 7.262303], [3.874768, 6.209789, 6.250451], [3.944982, 9.173183, 5.33297], [4.691938, 3.252407, 14.515451], [6.36483, 1.256767, 15.437023], [6.358022, 4.268662, 16.443626], [4.783859, 2.268443, 17.419734], [3.195661, 0.27851, 18.413795], [6.362939, 3.274921, 0.96843], [4.7439, 1.359346, 1.904291], [4.706259, 4.257629, 2.914859], [6.748322, 2.264023, 4.120669], [5.115393, 0.290097, 13.329691], [5.544686, 3.226787, 12.135474], [3.868979, 1.226121, 11.220548], [7.035175, 4.229925, 10.215692], [5.456652, 2.219973, 9.209217], [3.882908, 0.240992, 8.241102], [7.040827, 3.209581, 7.234636], [5.461044, 1.227317, 6.210925], [5.543246, 4.22808, 5.317203], [6.270827, 8.22998, 14.526124], [7.940728, 6.239461, 15.445167], [7.926673, 9.254037, 16.440005], [6.358698, 7.24398, 17.450957], [4.784397, 5.262164, 18.424982], [7.936008, 8.239496, 0.963097], [6.36351, 6.274553, 1.988684], [6.199202, 9.355903, 3.032325], [8.282148, 7.199816, 4.110834], [6.69069, 5.27035, 13.334012], [7.12719, 8.20593, 12.145296], [5.444869, 6.207511, 11.221153], [8.610818, 9.214745, 10.222966], [7.02982, 7.202423, 9.225538], [5.45792, 5.216615, 8.246049], [8.611219, 8.195219, 7.255425], [7.02906, 6.208775, 6.242544], [7.148712, 9.172236, 5.426218], [7.845401, 3.249474, 14.520238], [0.06284, 1.25521, 15.437745], [0.055788, 4.26977, 16.450301], [7.935736, 2.266887, 17.435834], [6.35863, 0.280739, 18.42417], [0.059052, 3.258759, 0.977336], [7.966167, 1.33157, 1.95492], [7.849002, 4.291157, 2.911546], [0.422138, 2.218708, 4.115934], [8.270593, 0.285425, 13.328907], [8.697764, 3.22356, 12.137492], [7.021226, 1.227229, 11.224908], [0.731619, 4.229684, 10.212226], [8.607991, 2.223572, 9.212685], [7.031124, 0.24698, 8.25959], [0.736953, 3.213297, 7.226798], [8.616117, 1.246177, 6.22674], [8.705969, 4.246916, 5.306893], [-0.030685, 8.227108, 14.536851], [1.639569, 6.238414, 15.429609], [1.625989, 9.247016, 16.452439], [0.052941, 7.245511, 17.46384], [7.931277, 5.264733, 18.427039], [1.62422, 8.238978, 0.988076], [0.065787, 6.26464, 1.994756], [-0.040636, 9.259522, 2.916436], [1.967432, 7.186165, 4.116842], [0.387734, 5.266489, 13.33301], [0.826956, 8.205801, 12.152379], [8.59663, 6.205213, 11.221185], [2.307379, 9.21585, 10.223637], [0.731744, 7.203097, 9.228733], [8.607705, 5.222612, 8.239711], [2.300939, 8.19675, 7.24791], [0.730398, 6.222312, 6.24218], [0.812998, 9.204832, 5.317958]]}}, {"cell": "Σ5(310) tilt boundary with one Zr", "site": "in place of one Mo, 0.1 Å from site 3, 13 neighbours at 2.70–3.24 Å and the next at 3.83", "energy_from_the_grain_eV": 0.047, "k_mesh": [4, 3, 2], "energy_eV": -535706.1961232786, "stress_GPa": [[2.4872, 0.0507, 0.0841], [0.0507, 1.1309, -0.2378], [0.0841, -0.2378, -0.2021]], "total_site_moment_bohr_magnetons": 0.0, "start_made_by": "relaxation in the learned potential PET-OMat", "start_angstrom": {"symbols": ["Mo", "Mo", "Mo", "Mo", "Mo", "Mo", "Mo", "Mo", "Mo", "Mo", "Mo", "Mo", "Mo", "Mo", "Mo", "Mo", "Mo", "Mo", "Mo", "Mo", "Mo", "Mo", "Mo", "Mo", "Mo", "Mo", "Mo", "Mo", "Mo", "Mo", "Mo", "Mo", "Mo", "Mo", "Mo", "Mo", "Mo", "Mo", "Mo", "Mo", "Mo", "Mo", "Zr", "Mo", "Mo", "Mo", "Mo", "Mo", "Mo", "Mo", "Mo", "Mo", "Mo", "Mo", "Mo", "Mo", "Mo", "Mo", "Mo", "Mo", "Mo", "Mo", "Mo", "Mo", "Mo", "Mo", "Mo", "Mo", "Mo", "Mo", "Mo", "Mo", "Mo", "Mo", "Mo", "Mo", "Mo", "Mo", "Mo", "Mo", "Mo", "Mo", "Mo", "Mo", "Mo", "Mo", "Mo", "Mo", "Mo", "Mo", "Mo", "Mo", "Mo", "Mo", "Mo", "Mo", "Mo", "Mo", "Mo", "Mo", "Mo", "Mo", "Mo", "Mo", "Mo", "Mo", "Mo", "Mo"], "cell": [[9.4533, 0.0, 0.0], [0.0, 9.964653, 0.0], [0.0, 0.0, 18.447028]], "positions": [[1.547834, 3.227061, 14.52751], [3.222203, 1.231904, 15.441348], [3.214556, 4.238035, 16.44575], [1.642737, 2.230442, 17.454589], [0.065258, 0.25237, 18.428408], [3.202216, 3.246773, 0.975396], [1.631618, 1.253036, 2.000217], [1.544252, 4.25678, 2.917495], [3.486441, 2.312471, 4.186823], [1.967972, 0.284081, 13.337076], [2.386231, 3.238169, 12.137545], [0.716405, 1.246182, 11.223314], [3.871616, 4.260168, 10.218434], [2.292599, 2.251756, 9.217062], [0.715844, 0.270781, 8.238888], [3.869236, 3.253657, 7.251574], [2.284824, 1.279277, 6.239713], [2.36661, 4.277372, 5.33125], [3.122228, 8.209935, 14.524044], [4.79482, 6.211879, 15.442802], [4.791379, 9.220386, 16.451073], [3.221138, 7.20604, 17.444672], [1.643602, 5.225813, 18.426772], [4.798919, 8.195492, 0.982691], [3.212807, 6.236656, 1.981572], [3.079923, 9.159429, 2.926485], [5.116034, 7.187974, 4.113715], [3.544109, 5.266478, 13.332614], [3.96076, 8.223181, 12.134324], [2.292004, 6.230425, 11.224405], [5.447116, 9.241355, 10.209729], [3.868052, 7.236951, 9.211712], [2.291552, 5.258584, 8.246226], [5.445468, 8.235978, 7.227681], [3.860635, 6.265798, 6.232918], [3.967688, 9.25839, 5.28905], [4.69942, 3.225546, 14.527721], [6.372132, 1.2308, 15.441698], [6.365168, 4.238352, 16.442241], [4.795685, 2.228739, 17.460833], [3.203724, 0.236051, 18.416799], [6.392622, 3.254159, 0.967589], [4.806277, 1.241646, 2.102964], [4.696453, 4.284858, 2.920332], [6.753098, 2.274137, 4.148435], [5.118804, 0.284296, 13.333901], [5.537011, 3.238382, 12.134502], [3.867859, 1.246552, 11.220661], [7.021787, 4.259639, 10.216304], [5.443498, 2.251374, 9.209892], [3.868351, 0.272835, 8.232924], [7.0189, 3.252033, 7.243737], [5.441441, 1.286601, 6.215046], [5.53283, 4.273813, 5.319799], [6.272862, 8.20967, 14.523469], [7.946059, 6.211938, 15.444814], [7.943123, 9.222292, 16.452105], [6.370524, 7.206277, 17.444087], [4.792543, 5.233123, 18.423789], [7.957015, 8.19471, 0.965363], [6.368909, 6.226961, 1.97815], [6.364991, 9.12678, 2.914525], [8.273355, 7.199045, 4.107875], [6.695314, 5.26573, 13.332], [7.111303, 8.222496, 12.133892], [5.442515, 6.231038, 11.2228], [8.597861, 9.240548, 10.211548], [7.017712, 7.236377, 9.210875], [5.442259, 5.25832, 8.241017], [8.597605, 8.231511, 7.233938], [7.013846, 6.260787, 6.229228], [7.119153, 9.251547, 5.312406], [7.850736, 3.226548, 14.52661], [0.070161, 1.228979, 15.445768], [0.063977, 4.236258, 16.451689], [7.949153, 2.227899, 17.453645], [6.384537, 0.236871, 18.416723], [0.07058, 3.226231, 0.986871], [7.963422, 1.252267, 2.007942], [7.861792, 4.260982, 2.909607], [0.39899, 2.217066, 4.112364], [8.269476, 0.284078, 13.335649], [8.688054, 3.238427, 12.136686], [7.018324, 1.24645, 11.221212], [0.719917, 4.259053, 10.217473], [8.592861, 2.251394, 9.216653], [7.016494, 0.275148, 8.234556], [0.712643, 3.248519, 7.247989], [8.596981, 1.277117, 6.238509], [8.688968, 4.260907, 5.312171], [-0.03178, 8.208247, 14.51676], [1.64362, 6.21354, 15.446208], [1.644018, 9.224469, 16.456485], [0.070066, 7.216183, 17.444102], [7.941879, 5.221504, 18.424318], [1.642682, 8.2006, 0.97387], [0.066541, 6.235515, 1.987643], [-0.009284, 9.218973, 2.903137], [1.957115, 7.174212, 4.117496], [0.392932, 5.265654, 13.333461], [0.809749, 8.222125, 12.135146], [8.593429, 6.230254, 11.224099], [2.297025, 9.240963, 10.21136], [0.716649, 7.236601, 9.215571], [8.592271, 5.256951, 8.241183], [2.2968, 8.234722, 7.230898], [0.702556, 6.262995, 6.242729], [0.811734, 9.241084, 5.303394]]}, "relaxed_by_dft_angstrom": {"symbols": ["Mo", "Mo", "Mo", "Mo", "Mo", "Mo", "Mo", "Mo", "Mo", "Mo", "Mo", "Mo", "Mo", "Mo", "Mo", "Mo", "Mo", "Mo", "Mo", "Mo", "Mo", "Mo", "Mo", "Mo", "Mo", "Mo", "Mo", "Mo", "Mo", "Mo", "Mo", "Mo", "Mo", "Mo", "Mo", "Mo", "Mo", "Mo", "Mo", "Mo", "Mo", "Mo", "Zr", "Mo", "Mo", "Mo", "Mo", "Mo", "Mo", "Mo", "Mo", "Mo", "Mo", "Mo", "Mo", "Mo", "Mo", "Mo", "Mo", "Mo", "Mo", "Mo", "Mo", "Mo", "Mo", "Mo", "Mo", "Mo", "Mo", "Mo", "Mo", "Mo", "Mo", "Mo", "Mo", "Mo", "Mo", "Mo", "Mo", "Mo", "Mo", "Mo", "Mo", "Mo", "Mo", "Mo", "Mo", "Mo", "Mo", "Mo", "Mo", "Mo", "Mo", "Mo", "Mo", "Mo", "Mo", "Mo", "Mo", "Mo", "Mo", "Mo", "Mo", "Mo", "Mo", "Mo", "Mo", "Mo"], "cell": [[9.4533, 0.0, 0.0], [0.0, 9.964653, 0.0], [0.0, 0.0, 18.447028]], "positions": [[1.545335, 3.229046, 14.52598], [3.225624, 1.230556, 15.438729], [3.212305, 4.235816, 16.441305], [1.640514, 2.2282, 17.451617], [0.064759, 0.251573, 18.429003], [3.197063, 3.246855, 0.973891], [1.634899, 1.252765, 1.995588], [1.539283, 4.249875, 2.918522], [3.484518, 2.314695, 4.192832], [1.967468, 0.283939, 13.336062], [2.389255, 3.238693, 12.139047], [0.715587, 1.24616, 11.223259], [3.873235, 4.259825, 10.219621], [2.295173, 2.253153, 9.21558], [0.717936, 0.273966, 8.238706], [3.874569, 3.254501, 7.248021], [2.280902, 1.282746, 6.238483], [2.375661, 4.285123, 5.332366], [3.119151, 8.208224, 14.522033], [4.796641, 6.210679, 15.442965], [4.7871, 9.217547, 16.447359], [3.22253, 7.204346, 17.444546], [1.64054, 5.223403, 18.425146], [4.795158, 8.194178, 0.983608], [3.216572, 6.234431, 1.980765], [3.079147, 9.1616, 2.930634], [5.114517, 7.175993, 4.122757], [3.546032, 5.265547, 13.329451], [3.962862, 8.225704, 12.13648], [2.291113, 6.231561, 11.224881], [5.449222, 9.241318, 10.210206], [3.869966, 7.238327, 9.213505], [2.292258, 5.259734, 8.248178], [5.449477, 8.236613, 7.227587], [3.86297, 6.268647, 6.241539], [3.969292, 9.250494, 5.28292], [4.696325, 3.225706, 14.524697], [6.376571, 1.229803, 15.437604], [6.36309, 4.237297, 16.4377], [4.792669, 2.225292, 17.458625], [3.199756, 0.233165, 18.410847], [6.386899, 3.251208, 0.96776], [4.804791, 1.23673, 2.099782], [4.699365, 4.283816, 2.919599], [6.752547, 2.272688, 4.157084], [5.119946, 0.283763, 13.332966], [5.539495, 3.238051, 12.136482], [3.867574, 1.245929, 11.220105], [7.024089, 4.260082, 10.218271], [5.44614, 2.252398, 9.210129], [3.870364, 0.275804, 8.230815], [7.022067, 3.253373, 7.240575], [5.436765, 1.28347, 6.211472], [5.536014, 4.277838, 5.315747], [6.26956, 8.207921, 14.522953], [7.94705, 6.211174, 15.447426], [7.937839, 9.219408, 16.451743], [6.371139, 7.201819, 17.443327], [4.792452, 5.229103, 18.421462], [7.95227, 8.192798, 0.969884], [6.371281, 6.223584, 1.975326], [6.35868, 9.122631, 2.918423], [8.262582, 7.20364, 4.101809], [6.697521, 5.2661, 13.330802], [7.11362, 8.227177, 12.137215], [5.441665, 6.231888, 11.224653], [8.59889, 9.242143, 10.213248], [7.020706, 7.237515, 9.213325], [5.444999, 5.259929, 8.243014], [8.600407, 8.233962, 7.235688], [7.016, 6.264241, 6.233546], [7.131882, 9.25566, 5.311418], [7.847413, 3.227386, 14.524854], [0.073635, 1.227831, 15.449046], [0.060774, 4.233802, 16.449555], [7.946948, 2.226582, 17.450687], [6.386102, 0.233758, 18.411322], [0.067929, 3.225675, 0.987541], [7.958634, 1.250946, 2.004154], [7.854708, 4.257283, 2.912609], [0.393595, 2.223624, 4.118835], [8.268581, 0.288868, 13.339586], [8.691344, 3.23969, 12.137534], [7.017779, 1.247081, 11.219825], [0.721518, 4.261009, 10.219686], [8.595061, 2.253086, 9.216892], [7.017682, 0.276799, 8.235622], [0.715861, 3.25385, 7.247544], [8.593825, 1.28103, 6.239966], [8.691364, 4.268427, 5.313609], [-0.032893, 8.206892, 14.512553], [1.646062, 6.212423, 15.447912], [1.638841, 9.222151, 16.453933], [0.070086, 7.21482, 17.445498], [7.939523, 5.218861, 18.423523], [1.637208, 8.197604, 0.977275], [0.068735, 6.233454, 1.987442], [-0.01321, 9.223085, 2.907715], [1.955756, 7.170713, 4.111541], [0.394558, 5.265118, 13.331617], [0.810726, 8.224971, 12.136779], [8.592294, 6.231963, 11.225787], [2.299846, 9.242787, 10.212029], [0.717104, 7.237996, 9.217078], [8.592698, 5.258823, 8.24386], [2.296292, 8.237654, 7.234141], [0.705439, 6.268019, 6.244092], [0.820304, 9.241811, 5.301774]]}}, {"cell": "clean Σ5(210) tilt boundary", "k_mesh": [4, 5, 2], "energy_eV": -417259.3642981963, "stress_GPa": [[2.1112, -0.0, -0.0], [-0.0, 2.8849, 0.6803], [-0.0, 0.6803, 0.0646]], "total_site_moment_bohr_magnetons": 0.0, "start_made_by": "relaxation in the learned potential PET-OMat", "start_angstrom": {"symbols": ["Mo", "Mo", "Mo", "Mo", "Mo", "Mo", "Mo", "Mo", "Mo", "Mo", "Mo", "Mo", "Mo", "Mo", "Mo", "Mo", "Mo", "Mo", "Mo", "Mo", "Mo", "Mo", "Mo", "Mo", "Mo", "Mo", "Mo", "Mo", "Mo", "Mo", "Mo", "Mo", "Mo", "Mo", "Mo", "Mo", "Mo", "Mo", "Mo", "Mo", "Mo", "Mo", "Mo", "Mo", "Mo", "Mo", "Mo", "Mo", "Mo", "Mo", "Mo", "Mo", "Mo", "Mo", "Mo", "Mo", "Mo", "Mo", "Mo", "Mo", "Mo", "Mo", "Mo", "Mo", "Mo", "Mo", "Mo", "Mo", "Mo", "Mo", "Mo", "Mo", "Mo", "Mo", "Mo", "Mo", "Mo", "Mo", "Mo", "Mo", "Mo", "Mo", "Mo", "Mo"], "cell": [[9.4533, 0.0, 0.0], [0.0, 7.046074, -0.0], [0.0, -3.053299, 20.233088]], "positions": [[2.997783, 3.640136, 15.778866], [1.420515, 1.489416, 16.31053], [2.972782, -0.55738, 17.06934], [1.408091, 4.330616, 17.81642], [2.986838, 2.212335, 18.487894], [1.411616, 0.116367, 19.184777], [2.984653, -1.9943, 19.892651], [1.409103, 5.977842, 0.371061], [2.987166, 3.867176, 1.078935], [1.411288, 1.771207, 1.775817], [2.983641, -0.347074, 2.447291], [1.397232, 4.540922, 3.194372], [2.996065, 2.494126, 3.953182], [1.422233, 0.343406, 4.484846], [1.345103, -1.209489, 15.034734], [1.476311, 3.193314, 13.77445], [9.368434, 0.974636, 13.608447], [1.586668, -1.137845, 12.573951], [9.403434, 3.758377, 11.776877], [1.529087, 1.619054, 11.233586], [9.423526, -0.430827, 10.546249], [1.545776, 4.414369, 9.717463], [9.406837, 2.364488, 9.030125], [1.525684, 0.225165, 8.486834], [0.011118, 5.121387, 7.689761], [1.490684, 3.008906, 6.655264], [9.354061, 0.790228, 6.489261], [2.920653, 5.193031, 5.228978], [6.148883, 3.640136, 15.778866], [4.571615, 1.489416, 16.31053], [6.123882, -0.55738, 17.06934], [4.559191, 4.330616, 17.81642], [6.137938, 2.212335, 18.487894], [4.562716, 0.116367, 19.184777], [6.135753, -1.9943, 19.892651], [4.560203, 5.977842, 0.371061], [6.138266, 3.867176, 1.078935], [4.562388, 1.771207, 1.775817], [6.134741, -0.347074, 2.447291], [4.548332, 4.540922, 3.194372], [6.147165, 2.494126, 3.953182], [4.573333, 0.343406, 4.484846], [4.496203, -1.209489, 15.034734], [4.627411, 3.193314, 13.77445], [3.066234, 0.974636, 13.608447], [4.737768, -1.137845, 12.573951], [3.101234, 3.758377, 11.776877], [4.680187, 1.619054, 11.233586], [3.121326, -0.430827, 10.546249], [4.696876, 4.414369, 9.717463], [3.104637, 2.364488, 9.030125], [4.676784, 0.225165, 8.486834], [3.162218, 5.121387, 7.689761], [4.641784, 3.008906, 6.655264], [3.051861, 0.790228, 6.489261], [6.071753, 5.193031, 5.228978], [9.299983, 3.640136, 15.778866], [7.722715, 1.489416, 16.31053], [9.274982, -0.55738, 17.06934], [7.710291, 4.330616, 17.81642], [9.289038, 2.212335, 18.487894], [7.713816, 0.116367, 19.184777], [9.286853, -1.9943, 19.892651], [7.711303, 5.977842, 0.371061], [9.289366, 3.867176, 1.078935], [7.713488, 1.771207, 1.775817], [9.285841, -0.347074, 2.447291], [7.699432, 4.540922, 3.194372], [9.298265, 2.494126, 3.953182], [7.724433, 0.343406, 4.484846], [7.647303, -1.209489, 15.034734], [7.778511, 3.193314, 13.77445], [6.217334, 0.974636, 13.608447], [7.888868, -1.137845, 12.573951], [6.252334, 3.758377, 11.776877], [7.831287, 1.619054, 11.233586], [6.272426, -0.430827, 10.546249], [7.847976, 4.414369, 9.717463], [6.255737, 2.364488, 9.030125], [7.827884, 0.225165, 8.486834], [6.313318, 5.121387, 7.689761], [7.792884, 3.008906, 6.655264], [6.202961, 0.790228, 6.489261], [9.222853, 5.193031, 5.228978]]}, "relaxed_by_dft_angstrom": {"symbols": ["Mo", "Mo", "Mo", "Mo", "Mo", "Mo", "Mo", "Mo", "Mo", "Mo", "Mo", "Mo", "Mo", "Mo", "Mo", "Mo", "Mo", "Mo", "Mo", "Mo", "Mo", "Mo", "Mo", "Mo", "Mo", "Mo", "Mo", "Mo", "Mo", "Mo", "Mo", "Mo", "Mo", "Mo", "Mo", "Mo", "Mo", "Mo", "Mo", "Mo", "Mo", "Mo", "Mo", "Mo", "Mo", "Mo", "Mo", "Mo", "Mo", "Mo", "Mo", "Mo", "Mo", "Mo", "Mo", "Mo", "Mo", "Mo", "Mo", "Mo", "Mo", "Mo", "Mo", "Mo", "Mo", "Mo", "Mo", "Mo", "Mo", "Mo", "Mo", "Mo", "Mo", "Mo", "Mo", "Mo", "Mo", "Mo", "Mo", "Mo", "Mo", "Mo", "Mo", "Mo"], "cell": [[9.4533, 0.0, 0.0], [0.0, 7.046074, 0.0], [0.0, -3.053299, 20.233088]], "positions": [[2.954539, 3.603822, 15.80185], [1.395892, 1.450351, 16.31299], [2.915157, -0.58458, 17.067866], [1.364966, 4.325785, 17.814678], [2.950247, 2.198098, 18.488725], [1.375812, 0.106427, 19.184645], [2.944017, -1.994581, 19.902513], [1.368467, 5.978123, 0.361198], [2.951362, 3.877115, 1.079066], [1.374697, 1.785444, 1.774987], [2.940516, -0.342243, 2.449033], [1.339607, 4.568123, 3.195846], [2.971442, 2.533191, 3.950722], [1.378989, 0.37972, 4.461862], [1.226199, -1.214053, 15.004457], [1.498674, 3.257589, 13.785637], [9.393061, 1.011698, 13.588055], [1.709827, -1.13447, 12.574357], [9.481789, 3.753177, 11.771745], [1.596245, 1.622353, 11.228971], [9.508416, -0.436899, 10.548384], [1.630666, 4.420441, 9.715327], [9.473995, 2.361189, 9.034741], [1.604039, 0.230365, 8.491966], [0.134277, 5.118012, 7.689355], [1.515311, 2.971844, 6.675657], [9.376424, 0.725953, 6.478075], [2.801749, 5.197595, 5.259254], [6.105639, 3.603822, 15.80185], [4.546992, 1.450351, 16.31299], [6.066257, -0.58458, 17.067866], [4.516066, 4.325785, 17.814678], [6.101347, 2.198098, 18.488725], [4.526912, 0.106427, 19.184645], [6.095117, -1.994581, 19.902513], [4.519567, 5.978123, 0.361198], [6.102462, 3.877115, 1.079066], [4.525797, 1.785444, 1.774987], [6.091616, -0.342243, 2.449033], [4.490707, 4.568123, 3.195846], [6.122542, 2.533191, 3.950722], [4.530089, 0.37972, 4.461862], [4.377299, -1.214053, 15.004457], [4.649774, 3.257589, 13.785637], [3.090861, 1.011698, 13.588055], [4.860927, -1.13447, 12.574357], [3.179589, 3.753177, 11.771745], [4.747345, 1.622353, 11.228971], [3.206216, -0.436899, 10.548384], [4.781766, 4.420441, 9.715327], [3.171795, 2.361189, 9.034741], [4.755139, 0.230365, 8.491966], [3.285377, 5.118012, 7.689355], [4.666411, 2.971844, 6.675657], [3.074224, 0.725953, 6.478075], [5.952849, 5.197595, 5.259254], [9.256739, 3.603822, 15.80185], [7.698092, 1.450351, 16.31299], [9.217357, -0.58458, 17.067866], [7.667166, 4.325785, 17.814678], [9.252447, 2.198098, 18.488725], [7.678012, 0.106427, 19.184645], [9.246217, -1.994581, 19.902513], [7.670667, 5.978123, 0.361198], [9.253562, 3.877115, 1.079066], [7.676897, 1.785444, 1.774987], [9.242716, -0.342243, 2.449033], [7.641807, 4.568123, 3.195846], [9.273642, 2.533191, 3.950722], [7.681189, 0.37972, 4.461862], [7.528399, -1.214053, 15.004457], [7.800874, 3.257589, 13.785637], [6.241961, 1.011698, 13.588055], [8.012027, -1.13447, 12.574357], [6.330689, 3.753177, 11.771745], [7.898445, 1.622353, 11.228971], [6.357316, -0.436899, 10.548384], [7.932866, 4.420441, 9.715327], [6.322895, 2.361189, 9.034741], [7.906239, 0.230365, 8.491966], [6.436477, 5.118012, 7.689355], [7.817511, 2.971844, 6.675657], [6.225324, 0.725953, 6.478075], [9.103949, 5.197595, 5.259254]]}}, {"cell": "Σ5(210) tilt boundary with one Zr", "site": "in place of one Mo, 0.2 Å from site 2, 16 neighbours at 2.88–3.57 Å and the next at 4.54", "energy_from_the_grain_eV": -1.048, "k_mesh": [4, 5, 2], "energy_eV": -416487.9444900639, "stress_GPa": [[1.0418, -0.0094, 0.3797], [-0.0094, 1.6153, 0.5962], [0.3797, 0.5962, -0.9446]], "total_site_moment_bohr_magnetons": 0.0, "start_made_by": "relaxation in the learned potential PET-OMat", "start_angstrom": {"symbols": ["Mo", "Mo", "Mo", "Mo", "Mo", "Mo", "Mo", "Mo", "Mo", "Mo", "Mo", "Mo", "Mo", "Mo", "Mo", "Mo", "Mo", "Mo", "Mo", "Mo", "Mo", "Mo", "Mo", "Mo", "Mo", "Mo", "Mo", "Mo", "Mo", "Mo", "Mo", "Mo", "Mo", "Mo", "Mo", "Mo", "Mo", "Mo", "Mo", "Mo", "Mo", "Mo", "Mo", "Mo", "Mo", "Mo", "Mo", "Mo", "Mo", "Mo", "Mo", "Mo", "Mo", "Zr", "Mo", "Mo", "Mo", "Mo", "Mo", "Mo", "Mo", "Mo", "Mo", "Mo", "Mo", "Mo", "Mo", "Mo", "Mo", "Mo", "Mo", "Mo", "Mo", "Mo", "Mo", "Mo", "Mo", "Mo", "Mo", "Mo", "Mo", "Mo", "Mo", "Mo"], "cell": [[9.4533, 0.0, 0.0], [0.0, 7.046074, 0.0], [0.0, -3.053299, 20.233088]], "positions": [[2.990735, 3.604065, 15.810396], [1.433495, 1.451621, 16.316327], [2.97637, -0.585029, 17.075658], [1.414482, 4.325048, 17.819275], [2.997433, 2.195885, 18.489328], [1.423116, 0.105451, 19.18446], [2.993706, -1.997258, 19.902665], [1.418834, 5.978194, 0.354815], [3.002712, 3.875935, 1.072748], [1.424964, 1.785536, 1.771629], [2.992777, -0.356366, 2.441077], [1.395283, 4.570005, 3.171105], [2.979072, 2.50949, 3.908847], [1.409728, 0.386875, 4.452377], [1.339506, -1.214359, 15.02125], [1.481633, 3.269309, 13.797281], [9.36039, 1.02037, 13.606481], [1.581259, -1.123003, 12.588525], [9.414082, 3.760709, 11.79129], [1.528218, 1.633622, 11.241614], [9.420615, -0.43466, 10.56588], [1.539474, 4.42661, 9.744378], [9.402858, 2.36154, 9.058857], [1.532866, 0.233184, 8.516021], [0.005618, 5.106438, 7.686841], [1.464128, 2.951568, 6.748571], [9.358094, 0.692569, 6.487386], [2.808294, 5.225764, 5.258161], [6.140862, 3.604065, 15.810396], [4.584474, 1.450892, 16.316279], [6.126464, -0.585029, 17.075658], [4.565925, 4.322517, 17.821633], [6.147522, 2.195885, 18.489328], [4.573268, 0.104318, 19.186226], [6.14313, -1.997258, 19.902665], [4.568418, 5.970957, 0.366849], [6.143824, 3.875935, 1.072748], [4.572477, 1.7784, 1.773054], [6.139073, -0.356366, 2.441077], [4.551417, 4.555835, 3.238611], [6.189877, 2.50949, 3.908847], [4.565798, 0.368246, 4.460658], [4.490074, -1.213542, 15.020667], [4.631444, 3.27253, 13.798357], [3.058859, 1.022131, 13.597017], [4.732268, -1.124545, 12.583431], [3.114367, 3.764637, 11.791219], [4.676208, 1.634483, 11.244519], [3.119986, -0.430536, 10.575343], [4.693965, 4.429904, 9.717379], [3.080034, 2.357516, 9.064924], [4.687432, 0.259847, 8.508243], [3.103941, 5.155857, 7.73517], [4.63374, 3.037561, 6.474103], [3.035387, 0.649886, 6.481655], [6.171854, 5.225764, 5.258161], [9.292448, 3.604618, 15.809375], [7.735453, 1.451621, 16.316327], [9.278067, -0.583597, 17.073138], [7.717369, 4.325048, 17.819275], [9.299127, 2.195966, 18.488579], [7.72342, 0.105451, 19.18446], [9.295068, -1.995208, 19.899508], [7.718003, 5.978194, 0.354815], [9.299918, 3.876316, 1.073359], [7.719991, 1.785536, 1.771629], [9.292575, -0.342033, 2.4383], [7.707552, 4.570005, 3.171105], [9.311124, 2.538048, 3.953435], [7.721868, 0.386875, 4.452377], [7.640643, -1.214359, 15.02125], [7.781256, 3.269309, 13.797281], [6.208622, 1.022131, 13.597017], [7.883277, -1.123003, 12.588525], [6.260497, 3.764637, 11.791219], [7.824198, 1.633622, 11.241614], [6.267944, -0.430536, 10.575343], [7.848457, 4.42661, 9.744378], [6.272383, 2.357516, 9.064924], [7.841998, 0.233184, 8.516021], [6.360596, 5.155857, 7.73517], [7.803352, 2.951568, 6.748571], [6.227502, 0.649886, 6.481655], [9.216724, 5.182696, 5.251615]]}, "relaxed_by_dft_angstrom": {"symbols": ["Mo", "Mo", "Mo", "Mo", "Mo", "Mo", "Mo", "Mo", "Mo", "Mo", "Mo", "Mo", "Mo", "Mo", "Mo", "Mo", "Mo", "Mo", "Mo", "Mo", "Mo", "Mo", "Mo", "Mo", "Mo", "Mo", "Mo", "Mo", "Mo", "Mo", "Mo", "Mo", "Mo", "Mo", "Mo", "Mo", "Mo", "Mo", "Mo", "Mo", "Mo", "Mo", "Mo", "Mo", "Mo", "Mo", "Mo", "Mo", "Mo", "Mo", "Mo", "Mo", "Mo", "Zr", "Mo", "Mo", "Mo", "Mo", "Mo", "Mo", "Mo", "Mo", "Mo", "Mo", "Mo", "Mo", "Mo", "Mo", "Mo", "Mo", "Mo", "Mo", "Mo", "Mo", "Mo", "Mo", "Mo", "Mo", "Mo", "Mo", "Mo", "Mo", "Mo", "Mo"], "cell": [[9.4533, 0.0, 0.0], [0.0, 7.046074, 0.0], [0.0, -3.053299, 20.233088]], "positions": [[2.953354, 3.62033, 15.803274], [1.392689, 1.464678, 16.316757], [2.914235, -0.572494, 17.069467], [1.363309, 4.335149, 17.813299], [2.952127, 2.207997, 18.487268], [1.382, 0.11615, 19.18141], [2.949731, -1.99038, 19.899316], [1.378223, 5.986443, 0.352952], [2.961549, 3.879543, 1.067507], [1.388537, 1.793904, 1.770773], [2.961081, -0.353167, 2.444559], [1.374646, 4.577473, 3.16714], [2.955383, 2.509414, 3.910833], [1.388765, 0.381706, 4.454616], [1.22614, -1.209025, 15.016718], [1.493499, 3.245465, 13.797323], [9.391672, 1.005495, 13.625742], [1.709764, -1.137952, 12.59543], [9.475723, 3.74749, 11.791178], [1.590656, 1.617235, 11.247933], [9.500724, -0.448142, 10.572937], [1.608748, 4.411597, 9.75698], [9.463151, 2.342805, 9.059754], [1.587117, 0.215612, 8.519008], [0.096468, 5.097349, 7.701858], [1.498002, 2.951153, 6.769893], [9.373647, 0.707472, 6.486806], [2.752771, 5.217447, 5.273724], [6.102824, 3.619803, 15.801923], [4.541954, 1.464296, 16.315612], [6.064208, -0.571083, 17.067695], [4.515131, 4.332554, 17.818269], [6.101375, 2.20845, 18.485756], [4.529235, 0.113967, 19.184113], [6.100362, -1.98746, 19.893509], [4.526403, 5.981168, 0.36405], [6.105104, 3.88215, 1.064665], [4.534676, 1.783438, 1.766619], [6.110821, -0.345368, 2.429103], [4.517727, 4.553188, 3.237757], [6.172681, 2.511755, 3.899193], [4.551179, 0.375146, 4.457965], [4.379674, -1.208036, 15.019947], [4.644906, 3.245296, 13.796758], [3.092566, 1.007831, 13.619079], [4.861287, -1.141389, 12.590427], [3.177009, 3.752921, 11.796288], [4.740155, 1.617569, 11.252174], [3.200248, -0.43869, 10.587252], [4.763801, 4.41801, 9.716488], [3.141164, 2.342376, 9.078913], [4.736784, 0.252315, 8.504741], [3.162434, 5.172329, 7.759662], [4.651839, 3.060059, 6.480753], [3.057585, 0.660532, 6.47336], [6.182649, 5.259366, 5.219139], [9.254128, 3.62059, 15.803611], [7.694637, 1.465234, 16.315913], [9.215695, -0.568783, 17.065383], [7.666851, 4.335586, 17.812048], [9.254554, 2.208267, 18.485401], [7.680281, 0.116897, 19.178249], [9.252356, -1.985756, 19.892918], [7.677102, 5.989631, 0.347756], [9.262238, 3.884538, 1.07221], [7.682891, 1.793801, 1.763802], [9.262735, -0.335832, 2.436849], [7.678141, 4.574695, 3.146937], [9.293288, 2.553555, 3.960735], [7.711407, 0.390311, 4.447177], [7.534311, -1.208673, 15.019282], [7.793928, 3.247727, 13.794254], [6.238934, 1.003871, 13.612092], [8.009074, -1.138519, 12.597589], [6.321757, 3.749038, 11.790251], [7.888994, 1.611162, 11.246389], [6.350178, -0.447261, 10.576972], [7.916823, 4.408462, 9.75515], [6.329575, 2.340337, 9.067979], [7.894188, 0.204448, 8.513928], [6.439886, 5.134401, 7.717618], [7.834739, 2.949651, 6.76122], [6.234048, 0.658803, 6.477753], [9.159038, 5.175031, 5.262596]]}}, {"cell": "Σ5(210) tilt boundary with one Zr", "site": "in place of one Mo, 0.2 Å from site 7, 14 neighbours at 2.74–3.36 Å and the next at 3.98", "energy_from_the_grain_eV": -0.487, "k_mesh": [4, 5, 2], "energy_eV": -416487.3745023929, "stress_GPa": [[1.3801, 0.1001, 0.1656], [0.1001, 1.8481, 0.8959], [0.1656, 0.8959, -1.2415]], "total_site_moment_bohr_magnetons": 0.0, "start_made_by": "relaxation in the learned potential PET-OMat", "start_angstrom": {"symbols": ["Mo", "Mo", "Mo", "Mo", "Mo", "Mo", "Mo", "Mo", "Mo", "Mo", "Mo", "Mo", "Zr", "Mo", "Mo", "Mo", "Mo", "Mo", "Mo", "Mo", "Mo", "Mo", "Mo", "Mo", "Mo", "Mo", "Mo", "Mo", "Mo", "Mo", "Mo", "Mo", "Mo", "Mo", "Mo", "Mo", "Mo", "Mo", "Mo", "Mo", "Mo", "Mo", "Mo", "Mo", "Mo", "Mo", "Mo", "Mo", "Mo", "Mo", "Mo", "Mo", "Mo", "Mo", "Mo", "Mo", "Mo", "Mo", "Mo", "Mo", "Mo", "Mo", "Mo", "Mo", "Mo", "Mo", "Mo", "Mo", "Mo", "Mo", "Mo", "Mo", "Mo", "Mo", "Mo", "Mo", "Mo", "Mo", "Mo", "Mo", "Mo", "Mo", "Mo", "Mo"], "cell": [[9.4533, 0.0, 0.0], [0.0, 7.046074, 0.0], [0.0, -3.053299, 20.233088]], "positions": [[2.953856, 3.627534, 15.797532], [1.39378, 1.471401, 16.308116], [2.915406, -0.556711, 17.05737], [1.366187, 4.355134, 17.803517], [2.951658, 2.226695, 18.481792], [1.377759, 0.138712, 19.164855], [2.945964, -1.959903, 19.88991], [1.371975, 6.015123, 0.32952], [2.953455, 3.912428, 1.072197], [1.35935, 1.812674, 1.744257], [2.942118, -0.280663, 2.44275], [1.313184, 4.655186, 3.124036], [2.993531, 2.621631, 4.097054], [1.346022, 0.38344, 4.468047], [1.22197, -1.204483, 15.003581], [1.49862, 3.243231, 13.793772], [9.393382, 0.999843, 13.616], [1.720907, -1.163941, 12.586096], [9.485094, 3.723641, 11.784161], [1.597858, 1.586682, 11.25377], [9.512025, -0.469568, 10.569253], [1.630713, 4.386603, 9.743789], [9.476737, 2.324699, 9.06212], [1.603517, 0.183774, 8.519834], [0.127853, 5.086045, 7.701944], [1.497939, 2.923986, 6.811177], [9.372492, 0.709092, 6.498826], [2.791503, 5.247294, 5.284353], [6.106039, 3.627857, 15.798027], [4.547169, 1.471192, 16.307956], [6.067616, -0.560079, 17.063757], [4.515737, 4.355829, 17.801892], [6.103253, 2.227597, 18.478742], [4.529338, 0.138883, 19.164569], [6.094633, -1.964057, 19.899912], [4.521433, 6.016478, 0.325183], [6.114161, 3.904883, 1.054496], [4.552397, 1.812045, 1.742581], [6.098912, -0.323823, 2.43786], [4.529525, 4.667268, 3.107326], [6.150606, 2.549919, 3.934677], [4.563435, 0.374895, 4.473211], [4.377466, -1.204905, 15.002145], [4.650273, 3.242674, 13.79342], [3.091621, 0.998259, 13.626207], [4.87242, -1.164441, 12.583546], [3.183755, 3.717765, 11.78422], [4.750114, 1.586031, 11.250882], [3.212191, -0.47858, 10.568167], [4.787159, 4.385088, 9.739935], [3.174635, 2.302091, 9.067782], [4.758576, 0.177972, 8.513909], [3.283744, 5.044743, 7.709398], [4.698355, 2.914346, 6.807865], [3.076078, 0.601885, 6.496358], [5.887107, 5.171082, 5.259637], [9.255099, 3.627569, 15.798765], [7.697383, 1.468185, 16.307366], [9.217163, -0.560112, 17.064879], [7.667601, 4.348547, 17.802196], [9.253719, 2.227329, 18.480067], [7.680403, 0.133562, 19.170319], [9.250742, -1.96376, 19.900124], [7.673789, 6.007783, 0.347951], [9.25026, 3.90532, 1.05899], [7.682007, 1.81843, 1.767888], [9.241292, -0.323743, 2.438255], [7.643613, 4.598644, 3.19309], [9.267092, 2.550218, 3.934781], [7.681906, 0.383771, 4.464528], [7.527101, -1.203745, 15.001391], [7.801216, 3.244227, 13.793815], [6.242914, 0.999553, 13.616512], [8.020722, -1.163262, 12.58282], [6.334714, 3.722199, 11.783502], [7.900217, 1.591484, 11.249333], [6.363685, -0.470356, 10.565754], [7.933571, 4.390013, 9.730596], [6.327856, 2.3231, 9.059485], [7.908777, 0.197078, 8.510233], [6.441954, 5.08307, 7.696743], [7.825543, 2.94866, 6.686921], [6.237231, 0.701157, 6.496135], [9.14103, 5.197035, 5.252024]]}, "relaxed_by_dft_angstrom": {"symbols": ["Mo", "Mo", "Mo", "Mo", "Mo", "Mo", "Mo", "Mo", "Mo", "Mo", "Mo", "Mo", "Zr", "Mo", "Mo", "Mo", "Mo", "Mo", "Mo", "Mo", "Mo", "Mo", "Mo", "Mo", "Mo", "Mo", "Mo", "Mo", "Mo", "Mo", "Mo", "Mo", "Mo", "Mo", "Mo", "Mo", "Mo", "Mo", "Mo", "Mo", "Mo", "Mo", "Mo", "Mo", "Mo", "Mo", "Mo", "Mo", "Mo", "Mo", "Mo", "Mo", "Mo", "Mo", "Mo", "Mo", "Mo", "Mo", "Mo", "Mo", "Mo", "Mo", "Mo", "Mo", "Mo", "Mo", "Mo", "Mo", "Mo", "Mo", "Mo", "Mo", "Mo", "Mo", "Mo", "Mo", "Mo", "Mo", "Mo", "Mo", "Mo", "Mo", "Mo", "Mo"], "cell": [[9.4533, 0.0, 0.0], [0.0, 7.046074, 0.0], [0.0, -3.053299, 20.233088]], "positions": [[2.945022, 3.648812, 15.788869], [1.381468, 1.487102, 16.301671], [2.905744, -0.5411, 17.050822], [1.354108, 4.364443, 17.799584], [2.937256, 2.238963, 18.477023], [1.364393, 0.148009, 19.160831], [2.93477, -1.953288, 19.881148], [1.359575, 6.023436, 0.331163], [2.941345, 3.914733, 1.07172], [1.353706, 1.815432, 1.742233], [2.935279, -0.271487, 2.44445], [1.306983, 4.655215, 3.128586], [3.009162, 2.641436, 4.115408], [1.350213, 0.380852, 4.46687], [1.217904, -1.198993, 15.004235], [1.493744, 3.228908, 13.787301], [9.396255, 0.993013, 13.645774], [1.744021, -1.178514, 12.59472], [9.495426, 3.708775, 11.78185], [1.612917, 1.567227, 11.257043], [9.53167, -0.481337, 10.573296], [1.645707, 4.375989, 9.756089], [9.494176, 2.30883, 9.064409], [1.610891, 0.166249, 8.521069], [0.125627, 5.086968, 7.716025], [1.510998, 2.950595, 6.838394], [9.387304, 0.734697, 6.486642], [2.79641, 5.269872, 5.293127], [6.097931, 3.646029, 15.791501], [4.534251, 1.486108, 16.303526], [6.055938, -0.546603, 17.061271], [4.500369, 4.365289, 17.795736], [6.088668, 2.23611, 18.4768], [4.515032, 0.147485, 19.160248], [6.082876, -1.959074, 19.892218], [4.507811, 6.027275, 0.321049], [6.103361, 3.907243, 1.04843], [4.539152, 1.818225, 1.740186], [6.092492, -0.320605, 2.431214], [4.522212, 4.681354, 3.087207], [6.148737, 2.558624, 3.939626], [4.564559, 0.360403, 4.476015], [4.374534, -1.200261, 15.000379], [4.653285, 3.228144, 13.786971], [3.093781, 0.988969, 13.663954], [4.896906, -1.178625, 12.587783], [3.197298, 3.70193, 11.785482], [4.763776, 1.564419, 11.25066], [3.231852, -0.492727, 10.569745], [4.800762, 4.366963, 9.745811], [3.189223, 2.282467, 9.071062], [4.76869, 0.151004, 8.505142], [3.279452, 5.03777, 7.727286], [4.725829, 2.91453, 6.825985], [3.081612, 0.6301, 6.48871], [5.885492, 5.150557, 5.256298], [9.246666, 3.645918, 15.792784], [7.686363, 1.478903, 16.297477], [9.209698, -0.54792, 17.063889], [7.653989, 4.357931, 17.797854], [9.241165, 2.235918, 18.478978], [7.667329, 0.14483, 19.167588], [9.238664, -1.959618, 19.894646], [7.660928, 6.015042, 0.343485], [9.241487, 3.907654, 1.055455], [7.671629, 1.825603, 1.761297], [9.235366, -0.323235, 2.431505], [7.638197, 4.609783, 3.182341], [9.273398, 2.554176, 3.933899], [7.684497, 0.391295, 4.455088], [7.523142, -1.193893, 15.000158], [7.798977, 3.235655, 13.788489], [6.244189, 0.991062, 13.633765], [8.039533, -1.174743, 12.592617], [6.348495, 3.705656, 11.77697], [7.912812, 1.572363, 11.248323], [6.380522, -0.485587, 10.560686], [7.94916, 4.376269, 9.729027], [6.344767, 2.300846, 9.056686], [7.919109, 0.181461, 8.49691], [6.431944, 5.063732, 7.696144], [7.847207, 2.945124, 6.710182], [6.251357, 0.691172, 6.485101], [9.102654, 5.191096, 5.255765]]}}], "run_times": ["r²SCAN equation of state in the DFT code (1 atoms): 13 s on 16 vCPUs (Intel Xeon).", "vibrations with the learned potential PET-OMat (128 atoms): 84 s on 16 vCPUs (AMD EPYC).", "search for sites, and vibrations, with the learned potential PET-OMat, 4 runs (84 to 128 atoms): 133 to 273 s each on 16 vCPUs (AMD EPYC, Intel Xeon).", "r²SCAN relaxation, 9 runs (84 to 128 atoms): 46 to 796 s each on 16 vCPUs (AMD EPYC, Intel Xeon).", "search for the boundary's structure with the learned potential PET-OMat, 3 runs (84 to 108 atoms): 34 to 50 s each on 16 vCPUs (AMD EPYC).", "r²SCAN relaxation, 4 runs (96 atoms): 144 to 442 s each on 60 vCPUs (AMD EPYC)."]}